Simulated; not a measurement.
{"material": "Si in hcp Co at 850 K", "family": "solutes at the grain boundaries of liners, plugs and other chip metals", "design": {"metal": "hcp Co", "solute": "Si", "kelvin": 850}, "subject": "A solute's segregation to high-angle grain boundaries of a metal", "method": "The DFT code: r²SCAN with PAW at 420 eV and Gaussian smearing of 0.2 eV, extrapolated to none, with spin where the host is Co, and a starting spin on solutes that may keep one. One solute lies in a crystal of 96 to 128 atoms, or at one of three high-angle boundaries in a periodic bicrystal of 80 to 112. The learned potential PET-OMat (or PET-MAD, for Ti, and for O and F in Co, Mo and W) picks up to four sites at each, and DFT relaxes them. The boundaries' widths, the harmonic vibrations and the thermal expansion come from such a potential. White and Coghlan's isotherm combines the sites. Each energy is corrected, from DFT's stress, for the strain that the cell would release if the grain could swell or the boundary widen. The boundary's stiffness is the potential's.", "check_against_measurements": {"summary": "No usable free energy of one solute was found measured in any of these metals, so the checks are on others. On fourteen pairs in Cu, Ni, Al, Pt and Nb, the change between two solutes was 0.28 eV off, against 0.46 for predicting no change, and on ten in Fe it was 0.55 against 0.35, mostly since P and S were 1.1 and 0.7 eV too strong, with nearly every large change in the right direction. The measured values were about 0.6 of ours, so the error grows with the strength. Four pairs in hcp metals were checked, which is too few for a verdict. Ca and Y in Mg (−0.37 and −0.25 eV) were near the −0.32 and −0.27 that we derived from single boundaries' profiles (Mouhib 2024, whose own value from the peak is about −0.16, and Robson 2016). Co and Cr in Zr were too strong by 1.2 and 0.5 eV, against tracer diffusion's −0.07 and 0 (Corvalán Moya 2007), and the cause is unchecked. In an as-grown Ru film, which needn't be at equilibrium, one impurity that segregates in our calculation wasn't enriched at the boundaries (Wang and co-workers). Nothing checks the deepest site or the added volume, and the clean boundaries' energies, which the reports print, failed a check against hot metals, by threefold in W and Mo.", "properties": {"free energy of segregation to the boundaries": {"bar": "unchecked", "least_change_taken_as_resolved": "0.7 eV"}}, "failed": {"a clean boundary's energy": "an error in a change of 0.60 in the logarithm, against a bar of 0.30 and 0.50 for predicting no change"}}, "limits": "Three ordered boundaries stand for a polycrystal's. The sites fill independently, so solutes neither attract nor repel one another, beyond their own images 5 to 10 Å away. Whether the solute would dissolve or precipitate isn't tested. A site is set aside if the boundary rebuilds around it and stays so without the solute. In the small cell one grain can slide about 1 Å towards a solute. Such sites are kept, and their number is rough. A solute with no preference comes out near −0.05 eV, since the sites that are counted can make several monolayers. The boundaries in Ti, hcp Co and Au include twins or other boundaries of low energy, since some that are more general rebuild in the potential. r²SCAN in the DFT code gives hcp Co a fault of −75 mJ/m², against a measured 27 (Korner 1983), and magnetises Pd, which is held nonmagnetic here. The causes are unchecked. A solute with spin starts from one state in each cell, and no lower one is sought. In test cells of non-magnetic metals, of which only Cu's had a grain boundary, other starts lowered none by more than 0.13 eV, except Co in Au (0.7 eV). At the twist boundaries of Ti and hcp Co, the k-mesh lacks some of the cell's symmetry along its long axis, which the DFT code may warn of. The effect wasn't measured.", "values": [{"property": "volume that one dissolved atom adds", "value": 0.258, "unit": "Å³"}, {"property": "free energy of segregation to the boundaries", "value": -0.26, "unit": "eV"}, {"property": "segregation energy at the deepest site that was calculated", "value": -0.165, "unit": "eV"}], "free_energy_of_segregation_eV_by_kelvin": {"400": -0.208, "500": -0.219, "600": -0.23, "700": -0.241, "800": -0.253, "900": -0.266}, "report": "Co is hcp here, with a = 2.471 Å, c = 4.017 Å and a bulk modulus of 233 GPa, and is ferromagnetic, with 1.88 µB an atom.\nIn the grain, Si (in place of one Co, 12 neighbours at 2.47–2.48 Å and the next at 3.50) changes the volume by +0.26 Å³, or +2% of one Co atom's. The learned potential PET-OMat relaxed that cell, and r²SCAN relaxed it further.\nThe energy to move one Si from the grain to each site, without vibrations, so that a negative one attracts it. The learned potential PET-OMat picked and first relaxed these sites, and r²SCAN in the DFT code relaxed them further wherever its forces asked for that. A site's number names a place in that clean boundary, and is the same for every solute in this metal. Its count can take in other sites that are nearly alike.\n  (11-22) twin, clean 0.46 J/m² at 0 K:\n    -0.16 eV, counted as 59.4 sites/nm² (in place of one Co, 0.1 Å from site 4, with like sites only 2.47 Å apart, 12 neighbours at 2.45–2.53 Å and the next at 3.45)\n    -0.08 eV, counted as 19.8 sites/nm² (in place of one Co, 0.1 Å from site 1, with like sites only 2.31 Å apart, 11 neighbours at 2.35–2.55 Å and the next at 3.36)\n  (10-13) twin, clean 0.31 J/m² at 0 K:\n    -0.10 eV, counted as 10.7 sites/nm² (in place of one Co, 0.0 Å from site 1, with like sites only 2.33 Å apart, 11 neighbours at 2.35–2.52 Å and the next at 3.42)\n    -0.05 eV, counted as 16.0 sites/nm² (in place of one Co, 0.0 Å from site 8, with like sites only 2.47 Å apart, 12 neighbours at 2.41–2.52 Å and the next at 3.46)\n    +0.01 eV, counted as 10.7 sites/nm² (in place of one Co, 0.0 Å from site 5, with like sites only 2.47 Å apart, 12 neighbours at 2.43–2.50 Å and the next at 3.46)\n  Σ7(0001) twist, clean 0.39 J/m² at 0 K:\n    +0.05 eV, counted as 16.2 sites/nm² (in place of one Co, 0.4 Å from site 1, with like sites only 2.26 Å apart, 10 neighbours at 2.27–2.54 Å and the next at 3.28)\n    +0.07 eV, counted as 21.6 sites/nm² (in place of one Co, 0.0 Å from site 3, 12 neighbours at 2.39–2.54 Å and the next at 3.48)\n    +0.14 eV, counted as 16.2 sites/nm² (in place of one Co, 0.0 Å from site 2, with like sites only 2.35 Å apart, 12 neighbours at 2.32–2.76 Å and the next at 3.18)\nTo the three boundaries together, at 850 K and a quarter of a monolayer, the free energy of segregation is -0.26 eV. It would be -0.20 without the vibrations and thermal expansion, which are the learned potential's, on the structures that it relaxed.", "cells": [{"cell": "clean grain", "dft_version": "0.2.0", "k_mesh": [7, 7, 5], "energy_eV": -492626.2541884353, "stress_GPa": [[-0.0817, 0.0, -0.0], [0.0, -0.0817, -0.0], [-0.0, -0.0, -0.3744]], "total_site_moment_bohr_magnetons": 180.86, "start_made_by": "the ideal lattice", "start_angstrom": {"symbols": ["Co", "Co", "Co", "Co", "Co", "Co", "Co", "Co", "Co", "Co", "Co", "Co", "Co", "Co", "Co", "Co", "Co", "Co", "Co", "Co", "Co", "Co", "Co", "Co", "Co", "Co", "Co", "Co", "Co", "Co", "Co", "Co", "Co", "Co", "Co", "Co", "Co", "Co", "Co", "Co", "Co", "Co", "Co", "Co", "Co", "Co", "Co", "Co", "Co", "Co", "Co", "Co", "Co", "Co", "Co", "Co", "Co", "Co", "Co", "Co", "Co", "Co", "Co", "Co", "Co", "Co", "Co", "Co", "Co", "Co", "Co", "Co", "Co", "Co", "Co", "Co", "Co", "Co", "Co", "Co", "Co", "Co", "Co", "Co", "Co", "Co", "Co", "Co", "Co", "Co", "Co", "Co", "Co", "Co", "Co", "Co"], "cell": [[9.8848, 0.0, 0.0], [-4.9424, 8.560488, 0.0], [0.0, 0.0, 12.0507]], "positions": [[0.0, 0.0, 0.0], [0.0, 1.426748, 2.00845], [0.0, 0.0, 4.0169], [0.0, 1.426748, 6.02535], [0.0, 0.0, 8.0338], [0.0, 1.426748, 10.04225], [-1.2356, 2.140122, 0.0], [-1.2356, 3.56687, 2.00845], [-1.2356, 2.140122, 4.0169], [-1.2356, 3.56687, 6.02535], [-1.2356, 2.140122, 8.0338], [-1.2356, 3.56687, 10.04225], [-2.4712, 4.280244, 0.0], [-2.4712, 5.706992, 2.00845], [-2.4712, 4.280244, 4.0169], [-2.4712, 5.706992, 6.02535], [-2.4712, 4.280244, 8.0338], [-2.4712, 5.706992, 10.04225], [-3.7068, 6.420366, 0.0], [-3.7068, 7.847114, 2.00845], [-3.7068, 6.420366, 4.0169], [-3.7068, 7.847114, 6.02535], [-3.7068, 6.420366, 8.0338], [-3.7068, 7.847114, 10.04225], [2.4712, 0.0, 0.0], [2.4712, 1.426748, 2.00845], [2.4712, 0.0, 4.0169], [2.4712, 1.426748, 6.02535], [2.4712, 0.0, 8.0338], [2.4712, 1.426748, 10.04225], [1.2356, 2.140122, 0.0], [1.2356, 3.56687, 2.00845], [1.2356, 2.140122, 4.0169], [1.2356, 3.56687, 6.02535], [1.2356, 2.140122, 8.0338], [1.2356, 3.56687, 10.04225], [0.0, 4.280244, 0.0], [0.0, 5.706992, 2.00845], [0.0, 4.280244, 4.0169], [0.0, 5.706992, 6.02535], [0.0, 4.280244, 8.0338], [0.0, 5.706992, 10.04225], [-1.2356, 6.420366, 0.0], [-1.2356, 7.847114, 2.00845], [-1.2356, 6.420366, 4.0169], [-1.2356, 7.847114, 6.02535], [-1.2356, 6.420366, 8.0338], [-1.2356, 7.847114, 10.04225], [4.9424, 0.0, 0.0], [4.9424, 1.426748, 2.00845], [4.9424, 0.0, 4.0169], [4.9424, 1.426748, 6.02535], [4.9424, 0.0, 8.0338], [4.9424, 1.426748, 10.04225], [3.7068, 2.140122, 0.0], [3.7068, 3.56687, 2.00845], [3.7068, 2.140122, 4.0169], [3.7068, 3.56687, 6.02535], [3.7068, 2.140122, 8.0338], [3.7068, 3.56687, 10.04225], [2.4712, 4.280244, 0.0], [2.4712, 5.706992, 2.00845], [2.4712, 4.280244, 4.0169], [2.4712, 5.706992, 6.02535], [2.4712, 4.280244, 8.0338], [2.4712, 5.706992, 10.04225], [1.2356, 6.420366, 0.0], [1.2356, 7.847114, 2.00845], [1.2356, 6.420366, 4.0169], [1.2356, 7.847114, 6.02535], [1.2356, 6.420366, 8.0338], [1.2356, 7.847114, 10.04225], [7.4136, 0.0, 0.0], [7.4136, 1.426748, 2.00845], [7.4136, 0.0, 4.0169], [7.4136, 1.426748, 6.02535], [7.4136, 0.0, 8.0338], [7.4136, 1.426748, 10.04225], [6.178, 2.140122, 0.0], [6.178, 3.56687, 2.00845], [6.178, 2.140122, 4.0169], [6.178, 3.56687, 6.02535], [6.178, 2.140122, 8.0338], [6.178, 3.56687, 10.04225], [4.9424, 4.280244, 0.0], [4.9424, 5.706992, 2.00845], [4.9424, 4.280244, 4.0169], [4.9424, 5.706992, 6.02535], [4.9424, 4.280244, 8.0338], [4.9424, 5.706992, 10.04225], [3.7068, 6.420366, 0.0], [3.7068, 7.847114, 2.00845], [3.7068, 6.420366, 4.0169], [3.7068, 7.847114, 6.02535], [3.7068, 6.420366, 8.0338], [3.7068, 7.847114, 10.04225]]}, "relaxed_by_dft_angstrom": {"symbols": ["Co", "Co", "Co", "Co", "Co", "Co", "Co", "Co", "Co", "Co", "Co", "Co", "Co", "Co", "Co", "Co", "Co", "Co", "Co", "Co", "Co", "Co", "Co", "Co", "Co", "Co", "Co", "Co", "Co", "Co", "Co", "Co", "Co", "Co", "Co", "Co", "Co", "Co", "Co", "Co", "Co", "Co", "Co", "Co", "Co", "Co", "Co", "Co", "Co", "Co", "Co", "Co", "Co", "Co", "Co", "Co", "Co", "Co", "Co", "Co", "Co", "Co", "Co", "Co", "Co", "Co", "Co", "Co", "Co", "Co", "Co", "Co", "Co", "Co", "Co", "Co", "Co", "Co", "Co", "Co", "Co", "Co", "Co", "Co", "Co", "Co", "Co", "Co", "Co", "Co", "Co", "Co", "Co", "Co", "Co", "Co"], "cell": [[9.8848, 0.0, 0.0], [-4.9424, 8.560488, 0.0], [0.0, 0.0, 12.0507]], "positions": [[-0.0, 0.0, -0.0], [-0.0, 1.426748, 2.00845], [-0.0, 0.0, 4.0169], [-0.0, 1.426748, 6.02535], [-0.0, 0.0, 8.0338], [-0.0, 1.426748, 10.04225], [-1.2356, 2.140122, -0.0], [-1.2356, 3.56687, 2.00845], [-1.2356, 2.140122, 4.0169], [-1.2356, 3.56687, 6.02535], [-1.2356, 2.140122, 8.0338], [-1.2356, 3.56687, 10.04225], [-2.4712, 4.280244, -0.0], [-2.4712, 5.706992, 2.00845], [-2.4712, 4.280244, 4.0169], [-2.4712, 5.706992, 6.02535], [-2.4712, 4.280244, 8.0338], [-2.4712, 5.706992, 10.04225], [-3.7068, 6.420366, -0.0], [-3.7068, 7.847114, 2.00845], [-3.7068, 6.420366, 4.0169], [-3.7068, 7.847114, 6.02535], [-3.7068, 6.420366, 8.0338], [-3.7068, 7.847114, 10.04225], [2.4712, 0.0, -0.0], [2.4712, 1.426748, 2.00845], [2.4712, 0.0, 4.0169], [2.4712, 1.426748, 6.02535], [2.4712, 0.0, 8.0338], [2.4712, 1.426748, 10.04225], [1.2356, 2.140122, -0.0], [1.2356, 3.56687, 2.00845], [1.2356, 2.140122, 4.0169], [1.2356, 3.56687, 6.02535], [1.2356, 2.140122, 8.0338], [1.2356, 3.56687, 10.04225], [-0.0, 4.280244, -0.0], [-0.0, 5.706992, 2.00845], [-0.0, 4.280244, 4.0169], [-0.0, 5.706992, 6.02535], [-0.0, 4.280244, 8.0338], [-0.0, 5.706992, 10.04225], [-1.2356, 6.420366, -0.0], [-1.2356, 7.847114, 2.00845], [-1.2356, 6.420366, 4.0169], [-1.2356, 7.847114, 6.02535], [-1.2356, 6.420366, 8.0338], [-1.2356, 7.847114, 10.04225], [4.9424, 0.0, -0.0], [4.9424, 1.426748, 2.00845], [4.9424, 0.0, 4.0169], [4.9424, 1.426748, 6.02535], [4.9424, 0.0, 8.0338], [4.9424, 1.426748, 10.04225], [3.7068, 2.140122, -0.0], [3.7068, 3.56687, 2.00845], [3.7068, 2.140122, 4.0169], [3.7068, 3.56687, 6.02535], [3.7068, 2.140122, 8.0338], [3.7068, 3.56687, 10.04225], [2.4712, 4.280244, -0.0], [2.4712, 5.706992, 2.00845], [2.4712, 4.280244, 4.0169], [2.4712, 5.706992, 6.02535], [2.4712, 4.280244, 8.0338], [2.4712, 5.706992, 10.04225], [1.2356, 6.420366, -0.0], [1.2356, 7.847114, 2.00845], [1.2356, 6.420366, 4.0169], [1.2356, 7.847114, 6.02535], [1.2356, 6.420366, 8.0338], [1.2356, 7.847114, 10.04225], [7.4136, 0.0, -0.0], [7.4136, 1.426748, 2.00845], [7.4136, 0.0, 4.0169], [7.4136, 1.426748, 6.02535], [7.4136, 0.0, 8.0338], [7.4136, 1.426748, 10.04225], [6.178, 2.140122, -0.0], [6.178, 3.56687, 2.00845], [6.178, 2.140122, 4.0169], [6.178, 3.56687, 6.02535], [6.178, 2.140122, 8.0338], [6.178, 3.56687, 10.04225], [4.9424, 4.280244, -0.0], [4.9424, 5.706992, 2.00845], [4.9424, 4.280244, 4.0169], [4.9424, 5.706992, 6.02535], [4.9424, 4.280244, 8.0338], [4.9424, 5.706992, 10.04225], [3.7068, 6.420366, -0.0], [3.7068, 7.847114, 2.00845], [3.7068, 6.420366, 4.0169], [3.7068, 7.847114, 6.02535], [3.7068, 6.420366, 8.0338], [3.7068, 7.847114, 10.04225]]}}, {"cell": "grain with one Si", "site": "in place of one Co, 12 neighbours at 2.47–2.48 Å and the next at 3.50", "energy_from_the_grain_eV": 0.0, "dft_version": "0.2.0", "k_mesh": [7, 7, 5], "energy_eV": -488134.5136079026, "stress_GPa": [[-0.1687, -0.0, -0.0], [-0.0, -0.1687, -0.0], [-0.0, -0.0, -0.3767]], "total_site_moment_bohr_magnetons": 178.13, "start_made_by": "relaxation in the learned potential PET-OMat", "start_angstrom": {"symbols": ["Si", "Co", "Co", "Co", "Co", "Co", "Co", "Co", "Co", "Co", "Co", "Co", "Co", "Co", "Co", "Co", "Co", "Co", "Co", "Co", "Co", "Co", "Co", "Co", "Co", "Co", "Co", "Co", "Co", "Co", "Co", "Co", "Co", "Co", "Co", "Co", "Co", "Co", "Co", "Co", "Co", "Co", "Co", "Co", "Co", "Co", "Co", "Co", "Co", "Co", "Co", "Co", "Co", "Co", "Co", "Co", "Co", "Co", "Co", "Co", "Co", "Co", "Co", "Co", "Co", "Co", "Co", "Co", "Co", "Co", "Co", "Co", "Co", "Co", "Co", "Co", "Co", "Co", "Co", "Co", "Co", "Co", "Co", "Co", "Co", "Co", "Co", "Co", "Co", "Co", "Co", "Co", "Co", "Co", "Co", "Co"], "cell": [[9.8848, 0.0, 0.0], [-4.9424, 8.560488, 0.0], [0.0, 0.0, 12.0507]], "positions": [[0.000944, 0.003896, 0.004883], [0.000944, 1.430846, 2.025358], [0.000944, 0.003896, 4.025536], [0.000944, 1.431045, 6.030233], [0.000944, 0.003896, 8.034931], [0.000944, 1.430846, 10.035108], [-1.240637, 2.145647, 0.004883], [-1.234534, 3.571887, 2.012938], [-1.233276, 2.144444, 4.019337], [-1.234479, 3.570389, 6.030233], [-1.233276, 2.144444, 8.041129], [-1.234534, 3.571887, 10.047528], [-2.468354, 4.285239, 0.004883], [-2.469224, 5.710434, 2.012938], [-2.469615, 4.28451, 4.022568], [-2.470495, 5.71123, 6.030233], [-2.469615, 4.28451, 8.037899], [-2.469224, 5.710434, 10.047528], [-3.707437, 6.418268, 0.004883], [-3.705681, 7.85091, 2.025358], [-3.704798, 6.425245, 4.019337], [-3.705509, 7.85081, 6.030233], [-3.704798, 6.425245, 8.041129], [-3.705681, 7.85091, 10.035108], [2.476545, 0.008262, 0.004883], [2.477673, 1.433837, 2.015852], [2.471822, 0.002489, 4.019337], [2.470864, 1.429905, 6.030233], [2.471822, 0.002489, 8.041129], [2.477673, 1.433837, 10.044615], [1.242525, 2.145647, 0.004883], [1.236422, 3.571887, 2.012938], [1.235164, 2.144444, 4.019337], [1.236367, 3.570389, 6.030233], [1.235164, 2.144444, 8.041129], [1.236422, 3.571887, 10.047528], [0.000944, 4.285104, 0.004883], [0.000944, 5.710888, 2.013288], [0.000944, 4.2844, 4.020573], [0.000944, 5.710888, 6.030233], [0.000944, 4.2844, 8.039894], [0.000944, 5.710888, 10.047178], [-1.233822, 6.423781, 0.004883], [-1.233746, 7.850344, 2.012938], [-1.234431, 6.424133, 4.020573], [-1.235071, 7.851046, 6.030233], [-1.234431, 6.424133, 8.039894], [-1.233746, 7.850344, 10.047528], [4.943344, 0.0017, 0.004883], [4.943344, 1.430046, 2.014548], [4.943344, 0.003156, 4.022568], [4.943344, 1.430602, 6.030233], [4.943344, 0.003156, 8.037899], [4.943344, 1.430046, 10.045919], [3.709831, 2.145223, 0.004883], [3.707226, 3.571065, 2.014548], [3.706888, 2.143524, 4.02289], [3.707707, 3.570787, 6.030233], [3.706888, 2.143524, 8.037576], [3.707226, 3.571065, 10.045919], [2.470242, 4.285239, 0.004883], [2.471112, 5.710434, 2.012938], [2.471503, 4.28451, 4.022568], [2.472383, 5.71123, 6.030233], [2.471503, 4.28451, 8.037899], [2.471112, 5.710434, 10.047528], [1.23571, 6.423781, 0.004883], [1.235634, 7.850344, 2.012938], [1.236319, 6.424133, 4.020573], [1.236959, 7.851046, 6.030233], [1.236319, 6.424133, 8.039894], [1.235634, 7.850344, 10.047528], [7.410143, 0.008262, 0.004883], [7.409015, 1.433837, 2.015852], [7.414866, 0.002489, 4.019337], [7.415824, 1.429905, 6.030233], [7.414866, 0.002489, 8.041129], [7.409015, 1.433837, 10.044615], [6.176857, 2.145223, 0.004883], [6.179462, 3.571065, 2.014548], [6.1798, 2.143524, 4.02289], [6.178981, 3.570787, 6.030233], [6.1798, 2.143524, 8.037576], [6.179462, 3.571065, 10.045919], [4.943344, 4.281731, 0.004883], [4.943344, 5.704504, 2.015852], [4.943344, 4.285128, 4.02289], [4.943344, 5.712366, 6.030233], [4.943344, 4.285128, 8.037576], [4.943344, 5.704504, 10.044615], [3.709325, 6.418268, 0.004883], [3.707569, 7.85091, 2.025358], [3.706686, 6.425245, 4.019337], [3.707397, 7.85081, 6.030233], [3.706686, 6.425245, 8.041129], [3.707569, 7.85091, 10.035108]]}, "relaxed_by_dft_angstrom": {"symbols": ["Si", "Co", "Co", "Co", "Co", "Co", "Co", "Co", "Co", "Co", "Co", "Co", "Co", "Co", "Co", "Co", "Co", "Co", "Co", "Co", "Co", "Co", "Co", "Co", "Co", "Co", "Co", "Co", "Co", "Co", "Co", "Co", "Co", "Co", "Co", "Co", "Co", "Co", "Co", "Co", "Co", "Co", "Co", "Co", "Co", "Co", "Co", "Co", "Co", "Co", "Co", "Co", "Co", "Co", "Co", "Co", "Co", "Co", "Co", "Co", "Co", "Co", "Co", "Co", "Co", "Co", "Co", "Co", "Co", "Co", "Co", "Co", "Co", "Co", "Co", "Co", "Co", "Co", "Co", "Co", "Co", "Co", "Co", "Co", "Co", "Co", "Co", "Co", "Co", "Co", "Co", "Co", "Co", "Co", "Co", "Co"], "cell": [[9.8848, 0.0, 0.0], [-4.9424, 8.560488, 0.0], [0.0, 0.0, 12.0507]], "positions": [[0.000944, 0.003896, 0.004883], [0.000944, 1.42727, 2.032211], [0.000944, 0.003896, 4.050221], [0.000944, 1.435003, 6.030233], [0.000944, 0.003896, 8.010245], [0.000944, 1.42727, 10.028256], [-1.237282, 2.145054, 0.004883], [-1.234548, 3.574014, 2.009873], [-1.232068, 2.145004, 4.011175], [-1.235162, 3.569912, 6.030233], [-1.232068, 2.145004, 8.049292], [-1.234548, 3.574014, 10.050593], [-2.471594, 4.283368, 0.004883], [-2.46739, 5.709358, 2.009873], [-2.468901, 4.284923, 4.020649], [-2.471249, 5.710877, 6.030233], [-2.468901, 4.284923, 8.039817], [-2.46739, 5.709358, 10.050593], [-3.706272, 6.421471, 0.004883], [-3.708778, 7.852698, 2.032211], [-3.703708, 6.426011, 4.011175], [-3.702082, 7.848831, 6.030233], [-3.703708, 6.426011, 8.049292], [-3.708778, 7.852698, 10.028256], [2.474354, 0.005653, 0.004883], [2.481697, 1.43616, 2.019793], [2.471704, 0.001162, 4.011175], [2.470291, 1.429574, 6.030233], [2.471704, 0.001162, 8.049292], [2.481697, 1.43616, 10.040673], [1.23917, 2.145054, 0.004883], [1.236436, 3.574014, 2.009873], [1.233956, 2.145004, 4.011175], [1.23705, 3.569912, 6.030233], [1.233956, 2.145004, 8.049292], [1.236436, 3.574014, 10.050593], [0.000944, 4.292866, 0.004883], [0.000944, 5.710888, 2.018031], [0.000944, 4.285542, 4.023623], [0.000944, 5.710888, 6.030233], [0.000944, 4.285542, 8.036843], [0.000944, 5.710888, 10.042435], [-1.227099, 6.419899, 0.004883], [-1.231897, 7.849293, 2.009873], [-1.233442, 6.423561, 4.023623], [-1.235142, 7.851876, 6.030233], [-1.233442, 6.423561, 8.036843], [-1.231897, 7.849293, 10.050593], [4.943344, 0.005442, 0.004883], [4.943344, 1.430788, 2.015106], [4.943344, 0.002332, 4.020649], [4.943344, 1.429138, 6.030233], [4.943344, 0.002332, 8.039817], [4.943344, 1.430788, 10.04536], [3.711381, 2.146118, 0.004883], [3.707868, 3.570695, 2.015106], [3.706967, 2.14357, 4.025303], [3.706439, 3.57152, 6.030233], [3.706967, 2.14357, 8.035164], [3.707868, 3.570695, 10.04536], [2.473482, 4.283368, 0.004883], [2.469278, 5.709358, 2.009873], [2.470789, 4.284923, 4.020649], [2.473137, 5.710877, 6.030233], [2.470789, 4.284923, 8.039817], [2.469278, 5.709358, 10.050593], [1.228987, 6.419899, 0.004883], [1.233785, 7.849293, 2.009873], [1.23533, 6.423561, 4.023623], [1.23703, 7.851876, 6.030233], [1.23533, 6.423561, 8.036843], [1.233785, 7.849293, 10.050593], [7.412334, 0.005653, 0.004883], [7.404991, 1.43616, 2.019793], [7.414984, 0.001162, 4.011175], [7.416397, 1.429574, 6.030233], [7.414984, 0.001162, 8.049292], [7.404991, 1.43616, 10.040673], [6.175307, 2.146118, 0.004883], [6.17882, 3.570695, 2.015106], [6.179721, 2.14357, 4.025303], [6.180249, 3.57152, 6.030233], [6.179721, 2.14357, 8.035164], [6.17882, 3.570695, 10.04536], [4.943344, 4.279941, 0.004883], [4.943344, 5.699858, 2.019793], [4.943344, 4.285038, 4.025303], [4.943344, 5.713028, 6.030233], [4.943344, 4.285038, 8.035164], [4.943344, 5.699858, 10.040673], [3.70816, 6.421471, 0.004883], [3.710666, 7.852698, 2.032211], [3.705596, 6.426011, 4.011175], [3.70397, 7.848831, 6.030233], [3.705596, 6.426011, 8.049292], [3.710666, 7.852698, 10.028256]]}}, {"cell": "clean (11-22) twin boundary", "dft_version": "0.2.0", "k_mesh": [5, 5, 2], "energy_eV": -410519.5424346271, "stress_GPa": [[1.3604, -0.0, -0.0], [-0.0, 0.4799, -0.1752], [-0.0, -0.1752, 0.0908]], "total_site_moment_bohr_magnetons": 152.52, "start_made_by": "relaxation in the learned potential PET-OMat", "start_angstrom": {"symbols": ["Co", "Co", "Co", "Co", "Co", "Co", "Co", "Co", "Co", "Co", "Co", "Co", "Co", "Co", "Co", "Co", "Co", "Co", "Co", "Co", "Co", "Co", "Co", "Co", "Co", "Co", "Co", "Co", "Co", "Co", "Co", "Co", "Co", "Co", "Co", "Co", "Co", "Co", "Co", "Co", "Co", "Co", "Co", "Co", "Co", "Co", "Co", "Co", "Co", "Co", "Co", "Co", "Co", "Co", "Co", "Co", "Co", "Co", "Co", "Co", "Co", "Co", "Co", "Co", "Co", "Co", "Co", "Co", "Co", "Co", "Co", "Co", "Co", "Co", "Co", "Co", "Co", "Co", "Co", "Co"], "cell": [[4.280244, 4.716176, -0.0], [-4.280244, 4.716176, -0.0], [0.0, 0.786029, 21.322806]], "positions": [[0.723944, 2.575243, 16.57412], [1.429356, 4.933331, 16.57412], [-1.423323, 6.639956, 17.659697], [-0.703622, 8.998044, 17.659697], [-3.556902, 5.983425, 18.693677], [1.429957, 3.625337, 18.693677], [2.86173, 5.321001, 19.757704], [-0.70843, 7.679089, 19.757704], [0.722395, 4.665199, 20.803039], [-2.849339, 7.023287, 20.803039], [2.862517, 3.218918, 0.538792], [-0.709217, 5.577006, 0.538792], [0.721608, 2.563116, 1.584127], [-2.848552, 4.921204, 1.584127], [-1.41678, 6.616868, 2.648154], [3.570079, 4.25878, 2.648154], [0.716799, 1.244161, 3.682134], [1.4365, 3.602249, 3.682134], [-1.416178, 5.308874, 4.767712], [-0.710766, 7.666962, 4.767712], [3.580911, 5.60091, 15.579038], [-1.427612, 7.958998, 15.579038], [0.703545, 3.863299, 14.423604], [-2.830489, 6.221387, 14.423604], [-1.425213, 7.945922, 13.262714], [-0.701731, 5.587834, 13.262714], [0.724181, 2.568097, 12.275909], [1.429119, 4.926185, 12.275909], [-1.421159, 6.626844, 11.177672], [-0.705785, 8.984932, 11.177672], [0.718963, 1.257273, 10.164159], [1.434337, 3.615361, 10.164159], [-1.415941, 5.31602, 9.065922], [-0.711003, 7.674108, 9.065922], [0.714909, 4.65437, 8.079118], [1.438391, 2.296283, 8.079118], [2.843667, 4.020818, 6.918227], [-0.690367, 6.378906, 6.918227], [1.440789, 2.283207, 5.762793], [-3.567734, 4.641295, 5.762793], [0.723944, 7.291419, 16.57412], [-2.850888, 4.933331, 16.57412], [2.856921, 6.639956, 17.659697], [-0.703622, 4.281868, 17.659697], [0.723342, 5.983425, 18.693677], [1.429957, 8.341513, 18.693677], [-1.418514, 5.321001, 19.757704], [-0.70843, 2.962913, 19.757704], [0.722395, 9.381375, 20.803039], [1.430905, 7.023287, 20.803039], [-1.417727, 3.218918, 0.538792], [-0.709217, 0.86083, 0.538792], [0.721608, 7.279292, 1.584127], [1.431692, 4.921204, 1.584127], [-1.41678, 1.900692, 2.648154], [-0.710165, 4.25878, 2.648154], [0.716799, 5.960337, 3.682134], [-2.843743, 3.602249, 3.682134], [2.864065, 5.308874, 4.767712], [-0.710766, 2.950786, 4.767712], [-0.699333, 5.60091, 15.579038], [-1.427612, 3.242822, 15.579038], [0.703545, 8.579475, 14.423604], [1.449755, 6.221387, 14.423604], [-1.425213, 3.229747, 13.262714], [3.578513, 5.587834, 13.262714], [0.724181, 7.284273, 12.275909], [-2.851125, 4.926185, 12.275909], [2.859085, 6.626844, 11.177672], [-0.705785, 4.268756, 11.177672], [0.718963, 5.973449, 10.164159], [-2.845907, 3.615361, 10.164159], [2.864303, 5.31602, 9.065922], [-0.711003, 2.957932, 9.065922], [-3.565335, 4.65437, 8.079118], [1.438391, 7.012458, 8.079118], [-1.436577, 4.020818, 6.918227], [-0.690367, 1.66273, 6.918227], [1.440789, 6.999383, 5.762793], [0.71251, 4.641295, 5.762793]]}, "relaxed_by_dft_angstrom": {"symbols": ["Co", "Co", "Co", "Co", "Co", "Co", "Co", "Co", "Co", "Co", "Co", "Co", "Co", "Co", "Co", "Co", "Co", "Co", "Co", "Co", "Co", "Co", "Co", "Co", "Co", "Co", "Co", "Co", "Co", "Co", "Co", "Co", "Co", "Co", "Co", "Co", "Co", "Co", "Co", "Co", "Co", "Co", "Co", "Co", "Co", "Co", "Co", "Co", "Co", "Co", "Co", "Co", "Co", "Co", "Co", "Co", "Co", "Co", "Co", "Co", "Co", "Co", "Co", "Co", "Co", "Co", "Co", "Co", "Co", "Co", "Co", "Co", "Co", "Co", "Co", "Co", "Co", "Co", "Co", "Co"], "cell": [[4.280244, 4.716176, 0.0], [-4.280244, 4.716176, 0.0], [0.0, 0.786029, 21.322806]], "positions": [[0.732962, 2.529974, 16.562484], [1.420337, 4.888062, 16.562484], [-1.426936, 6.599823, 17.658093], [-0.700009, 8.957911, 17.658093], [-3.56011, 5.962594, 18.68955], [1.433165, 3.604506, 18.68955], [2.861705, 5.31477, 19.758347], [-0.708406, 7.672858, 19.758347], [0.724321, 4.660887, 20.80102], [-2.851266, 7.018975, 20.80102], [2.864443, 3.22323, 0.540811], [-0.711144, 5.581318, 0.540811], [0.721583, 2.569347, 1.583484], [-2.848528, 4.927435, 1.583484], [-1.419988, 6.637699, 2.652281], [3.573287, 4.279611, 2.652281], [0.713186, 1.284294, 3.683738], [1.440113, 3.642382, 3.683738], [-1.40716, 5.354143, 4.779347], [-0.719785, 7.712231, 4.779347], [3.563577, 5.572901, 15.574572], [-1.410278, 7.930989, 15.574572], [0.697778, 3.814383, 14.421093], [-2.824722, 6.172471, 14.421093], [-1.410593, 7.943969, 13.262418], [-0.716351, 5.585881, 13.262418], [0.733114, 2.537089, 12.284213], [1.420186, 4.895177, 12.284213], [-1.429402, 6.611504, 11.176826], [-0.697543, 8.969592, 11.176826], [0.71072, 1.272613, 10.165005], [1.442579, 3.630701, 10.165005], [-1.407008, 5.347028, 9.057618], [-0.719936, 7.705116, 9.057618], [0.729529, 4.656324, 8.079413], [1.423771, 2.298236, 8.079413], [2.8379, 4.069734, 6.920738], [-0.6846, 6.427822, 6.920738], [1.423455, 2.311216, 5.76726], [-3.5504, 4.669304, 5.76726], [0.732962, 7.24615, 16.562484], [-2.859907, 4.888062, 16.562484], [2.853308, 6.599823, 17.658093], [-0.700009, 4.241735, 17.658093], [0.720134, 5.962594, 18.68955], [1.433165, 8.320682, 18.68955], [-1.418539, 5.31477, 19.758347], [-0.708406, 2.956682, 19.758347], [0.724321, 9.377063, 20.80102], [1.428978, 7.018975, 20.80102], [-1.415801, 3.22323, 0.540811], [-0.711144, 0.865142, 0.540811], [0.721583, 7.285523, 1.583484], [1.431716, 4.927435, 1.583484], [-1.419988, 1.921523, 2.652281], [-0.706957, 4.279611, 2.652281], [0.713186, 6.00047, 3.683738], [-2.840131, 3.642382, 3.683738], [2.873084, 5.354143, 4.779347], [-0.719785, 2.996055, 4.779347], [-0.716667, 5.572901, 15.574572], [-1.410278, 3.214813, 15.574572], [0.697778, 8.530559, 14.421093], [1.455522, 6.172471, 14.421093], [-1.410593, 3.227793, 13.262418], [3.563893, 5.585881, 13.262418], [0.733114, 7.253265, 12.284213], [-2.860058, 4.895177, 12.284213], [2.850842, 6.611504, 11.176826], [-0.697543, 4.253416, 11.176826], [0.71072, 5.988789, 10.165005], [-2.837665, 3.630701, 10.165005], [2.873236, 5.347028, 9.057618], [-0.719936, 2.98894, 9.057618], [-3.550715, 4.656324, 8.079413], [1.423771, 7.014412, 8.079413], [-1.442344, 4.069734, 6.920738], [-0.6846, 1.711646, 6.920738], [1.423455, 7.027392, 5.76726], [0.729844, 4.669304, 5.76726]]}}, {"cell": "(11-22) twin boundary with one Si", "site": "in place of one Co, 0.1 Å from site 4, with like sites only 2.47 Å apart, 12 neighbours at 2.45–2.53 Å and the next at 3.45", "energy_from_the_grain_eV": -0.165, "dft_version": "0.2.0", "k_mesh": [5, 5, 2], "energy_eV": -406027.9491680799, "stress_GPa": [[1.6166, -0.0213, -0.0152], [-0.0213, -0.059, -0.2367], [-0.0152, -0.2367, -1.2708]], "total_site_moment_bohr_magnetons": 150.66, "start_made_by": "relaxation in the learned potential PET-OMat", "start_angstrom": {"symbols": ["Co", "Co", "Co", "Co", "Co", "Co", "Co", "Co", "Co", "Co", "Co", "Co", "Co", "Co", "Co", "Co", "Co", "Co", "Co", "Co", "Co", "Co", "Co", "Co", "Co", "Co", "Co", "Co", "Co", "Co", "Co", "Co", "Co", "Co", "Co", "Co", "Co", "Co", "Co", "Co", "Co", "Co", "Co", "Co", "Co", "Co", "Co", "Co", "Co", "Co", "Co", "Co", "Co", "Co", "Co", "Co", "Co", "Si", "Co", "Co", "Co", "Co", "Co", "Co", "Co", "Co", "Co", "Co", "Co", "Co", "Co", "Co", "Co", "Co", "Co", "Co", "Co", "Co", "Co", "Co"], "cell": [[4.280244, 4.716176, 0.0], [-4.280244, 4.716176, 0.0], [0.0, 0.786029, 21.322806]], "positions": [[0.736214, 2.533078, 16.568818], [1.423395, 4.891787, 16.568927], [-1.423833, 6.604401, 17.664391], [-0.696724, 8.963308, 17.663329], [-3.557016, 5.968141, 18.697194], [1.436408, 3.610884, 18.694386], [2.86395, 5.321499, 19.765486], [-0.707323, 7.680517, 19.764035], [0.727732, 4.665475, 20.808194], [-2.849318, 7.021265, 20.814559], [2.866027, 3.232005, 0.54694], [-0.705763, 5.594208, 0.54311], [0.722162, 2.579716, 1.589929], [-2.840944, 4.943982, 1.579903], [-1.422685, 6.652299, 2.653165], [3.567651, 4.293834, 2.659803], [0.717983, 1.306972, 3.695859], [1.436103, 3.659082, 3.68882], [-1.404939, 5.372011, 4.794937], [-0.728063, 7.72152, 4.781488], [3.567596, 5.577164, 15.579686], [-1.408268, 7.934187, 15.580308], [0.701764, 3.810833, 14.426008], [-2.821929, 6.168399, 14.425658], [-1.405714, 7.932171, 13.267288], [-0.712844, 5.576004, 13.26706], [0.737707, 2.526552, 12.288975], [1.424795, 4.885111, 12.288774], [-1.423384, 6.599906, 11.180795], [-0.692182, 8.958035, 11.181609], [0.716006, 1.259211, 10.168009], [1.448127, 3.616243, 10.169537], [-1.400315, 5.33761, 9.063437], [-0.713069, 7.695503, 9.06196], [0.732381, 4.636363, 8.088188], [1.43046, 2.282815, 8.082739], [2.843137, 4.068249, 6.927202], [-0.680073, 6.425734, 6.923691], [1.424021, 2.341358, 5.767875], [-3.546205, 4.683898, 5.771131], [0.736239, 7.24963, 16.568624], [-2.85639, 4.892052, 16.568297], [2.856349, 6.604372, 17.664525], [-0.69683, 4.24641, 17.663355], [0.72271, 5.967978, 18.697087], [1.43567, 8.325764, 18.695798], [-1.416139, 5.320089, 19.764805], [-0.705596, 2.962574, 19.765704], [0.724515, 9.38277, 20.806314], [1.431483, 7.026912, 20.809572], [-1.410981, 3.233154, 0.541972], [-0.708414, 0.876068, 0.54916], [0.723045, 7.285335, 1.584024], [1.436217, 4.931787, 1.595167], [-1.41909, 1.926175, 2.654758], [-0.700118, 4.29827, 2.652096], [0.715054, 6.006299, 3.685336], [-2.835115, 3.662058, 3.668369], [2.871587, 5.365635, 4.790148], [-0.704616, 3.00611, 4.789942], [-0.712757, 5.577312, 15.579419], [-1.408207, 3.217909, 15.580452], [0.701628, 8.526689, 14.425635], [1.458568, 6.168461, 14.425707], [-1.40526, 3.216178, 13.267522], [3.567232, 5.575108, 13.267437], [0.738209, 7.24377, 12.288076], [-2.854818, 4.88478, 12.28782], [2.856263, 6.599975, 11.181515], [-0.692676, 4.241916, 11.18099], [0.717214, 5.976597, 10.167666], [-2.832455, 3.617393, 10.164265], [2.879039, 5.334449, 9.062596], [-0.717623, 2.97508, 9.063218], [-3.545317, 4.642997, 8.078474], [1.428865, 6.992085, 8.072198], [-1.430734, 4.068838, 6.935126], [-0.679091, 1.704922, 6.925133], [1.431805, 7.067443, 5.764922], [0.740552, 4.699619, 5.778599]]}, "relaxed_by_dft_angstrom": {"symbols": ["Co", "Co", "Co", "Co", "Co", "Co", "Co", "Co", "Co", "Co", "Co", "Co", "Co", "Co", "Co", "Co", "Co", "Co", "Co", "Co", "Co", "Co", "Co", "Co", "Co", "Co", "Co", "Co", "Co", "Co", "Co", "Co", "Co", "Co", "Co", "Co", "Co", "Co", "Co", "Co", "Co", "Co", "Co", "Co", "Co", "Co", "Co", "Co", "Co", "Co", "Co", "Co", "Co", "Co", "Co", "Co", "Co", "Si", "Co", "Co", "Co", "Co", "Co", "Co", "Co", "Co", "Co", "Co", "Co", "Co", "Co", "Co", "Co", "Co", "Co", "Co", "Co", "Co", "Co", "Co"], "cell": [[4.280244, 4.716176, 0.0], [-4.280244, 4.716176, 0.0], [0.0, 0.786029, 21.322806]], "positions": [[0.765026, 2.669364, 16.585053], [1.400878, 5.036724, 16.596778], [-1.402008, 6.744513, 17.665737], [-0.716351, 9.112326, 17.672693], [-3.550449, 6.096325, 18.695569], [1.430577, 3.754806, 18.708135], [2.864954, 5.440312, 19.758122], [-0.712334, 7.820585, 19.770549], [0.724468, 4.790206, 20.796802], [-2.84723, 7.168666, 20.826023], [2.859269, 3.358496, 0.529566], [-0.703671, 5.743002, 0.54738], [0.715148, 2.712752, 1.58351], [-2.846022, 5.093583, 1.586788], [-1.429714, 6.790787, 2.62599], [3.559276, 4.449625, 2.659465], [0.73539, 1.444048, 3.707157], [1.406529, 3.794521, 3.692454], [-1.398223, 5.484863, 4.780345], [-0.757542, 7.8144, 4.75764], [3.539572, 5.798469, 15.563472], [-1.369204, 8.155699, 15.554728], [0.760095, 3.757128, 14.42113], [-2.867091, 6.110852, 14.42113], [-1.348811, 7.615853, 13.284923], [-0.761428, 5.255439, 13.290033], [0.762036, 2.309219, 12.282878], [1.40641, 4.66749, 12.281485], [-1.396175, 6.34854, 11.187845], [-0.714119, 8.707684, 11.186983], [0.750557, 1.00289, 10.171395], [1.420557, 3.362102, 10.171909], [-1.366924, 5.079965, 9.085932], [-0.737052, 7.438969, 9.086], [0.791099, 4.311969, 8.050139], [1.385415, 1.954414, 8.063608], [2.919898, 3.972537, 6.920827], [-0.757132, 6.338233, 6.920549], [1.345039, 2.56519, 5.808161], [-3.484585, 4.880623, 5.794611], [0.765071, 7.386042, 16.586955], [-2.879025, 5.036771, 16.598086], [2.879603, 6.744672, 17.665269], [-0.716913, 4.396182, 17.67572], [0.729278, 6.096847, 18.695035], [1.43107, 8.472769, 18.712905], [-1.413719, 5.442834, 19.758205], [-0.708742, 3.099151, 19.777783], [0.721186, 9.513868, 20.798688], [1.427723, 7.177411, 20.82128], [-1.414888, 3.360284, 0.52834], [-0.713194, 1.022305, 0.550029], [0.717204, 7.414808, 1.56947], [1.43177, 5.066536, 1.591213], [-1.421116, 2.055582, 2.630967], [-0.704786, 4.452632, 2.64886], [0.734164, 6.135182, 3.672525], [-2.862876, 3.786614, 3.65653], [2.893652, 5.463134, 4.771426], [-0.744687, 3.114458, 4.759307], [-0.74004, 5.797915, 15.563681], [-1.369567, 3.440365, 15.555508], [0.760119, 8.473538, 14.421391], [1.412065, 6.112231, 14.420616], [-1.34979, 2.898977, 13.285453], [3.51908, 5.255601, 13.28997], [0.762032, 7.025252, 12.280737], [-2.873952, 4.666369, 12.281106], [2.883657, 6.347345, 11.189426], [-0.71447, 3.991237, 11.188935], [0.750429, 5.719062, 10.165971], [-2.859027, 3.358233, 10.167376], [2.911813, 5.0841, 9.079081], [-0.739606, 2.717576, 9.088792], [-3.495441, 4.318575, 8.051421], [1.38847, 6.675079, 8.045858], [-1.355167, 3.972655, 6.930281], [-0.746896, 1.623826, 6.911053], [1.355173, 7.257077, 5.79519], [0.797262, 4.906031, 5.791094]]}}, {"cell": "(11-22) twin boundary with one Si", "site": "in place of one Co, 0.1 Å from site 1, with like sites only 2.31 Å apart, 11 neighbours at 2.35–2.55 Å and the next at 3.36", "energy_from_the_grain_eV": -0.077, "dft_version": "0.2.0", "k_mesh": [5, 5, 2], "energy_eV": -406027.879086789, "stress_GPa": [[1.2805, 0.0401, -0.0826], [0.0401, 0.5423, -0.1265], [-0.0826, -0.1265, -0.0015]], "total_site_moment_bohr_magnetons": 149.59, "start_made_by": "relaxation in the learned potential PET-OMat", "start_angstrom": {"symbols": ["Co", "Co", "Co", "Co", "Co", "Co", "Co", "Co", "Co", "Co", "Co", "Co", "Co", "Co", "Co", "Co", "Co", "Co", "Co", "Co", "Co", "Co", "Co", "Co", "Co", "Co", "Co", "Co", "Co", "Co", "Co", "Co", "Co", "Co", "Co", "Co", "Co", "Co", "Co", "Co", "Co", "Co", "Co", "Co", "Co", "Co", "Co", "Co", "Co", "Co", "Co", "Co", "Co", "Co", "Co", "Co", "Co", "Co", "Co", "Co", "Co", "Co", "Co", "Co", "Co", "Co", "Co", "Co", "Co", "Co", "Co", "Co", "Co", "Co", "Co", "Si", "Co", "Co", "Co", "Co"], "cell": [[4.280244, 4.716176, 0.0], [-4.280244, 4.716176, 0.0], [0.0, 0.786029, 21.322806]], "positions": [[0.73797, 2.530084, 16.566027], [1.425001, 4.888283, 16.566237], [-1.422468, 6.598285, 17.66281], [-0.696338, 8.956712, 17.662245], [-3.556238, 5.960579, 18.694425], [1.436323, 3.602898, 18.694296], [2.864947, 5.312484, 19.763531], [-0.705868, 7.670789, 19.76363], [0.727444, 4.658491, 20.807221], [-2.849037, 7.015612, 20.806634], [2.866186, 3.220293, 0.547687], [-0.709621, 5.578217, 0.547079], [0.722571, 2.565353, 1.587591], [-2.847043, 4.921997, 1.589924], [-1.418156, 6.63131, 2.658707], [3.57339, 4.275184, 2.659766], [0.712323, 1.278558, 3.685251], [1.438678, 3.633101, 3.687511], [-1.405691, 5.349061, 4.788435], [-0.72317, 7.708472, 4.781333], [3.567724, 5.57195, 15.576838], [-1.404422, 7.929427, 15.578211], [0.703587, 3.819272, 14.423096], [-2.820647, 6.178543, 14.425881], [-1.404746, 7.953915, 13.264944], [-0.710709, 5.597467, 13.265845], [0.742011, 2.54422, 12.283863], [1.428609, 4.905277, 12.284464], [-1.421554, 6.623174, 11.179586], [-0.687654, 8.98148, 11.179252], [0.718601, 1.283126, 10.163007], [1.455, 3.638216, 10.159877], [-1.401142, 5.363087, 9.067769], [-0.717522, 7.722155, 9.057559], [0.741774, 4.67254, 8.076045], [1.425323, 2.311238, 8.082423], [2.83808, 4.063402, 6.916243], [-0.664164, 6.431673, 6.928967], [1.425657, 2.29702, 5.775988], [-3.566682, 4.680278, 5.75351], [0.737662, 7.246142, 16.566379], [-2.855531, 4.888102, 16.566191], [2.858041, 6.598101, 17.662676], [-0.696413, 4.240538, 17.662427], [0.723776, 5.960931, 18.694556], [1.436452, 8.318828, 18.694338], [-1.415139, 5.312147, 19.763711], [-0.705481, 2.954556, 19.763767], [0.726659, 9.373801, 20.807088], [1.431149, 7.016502, 20.807395], [-1.413754, 3.220238, 0.546924], [-0.709779, 0.8613, 0.546786], [0.723181, 7.2818, 1.592136], [1.431184, 4.924636, 1.592602], [-1.419532, 1.917122, 2.656841], [-0.707321, 4.276777, 2.661697], [0.715677, 5.999748, 3.701991], [-2.839953, 3.62985, 3.701495], [2.862215, 5.355134, 4.784239], [-0.725006, 2.986196, 4.783842], [-0.71287, 5.571569, 15.578084], [-1.405139, 3.212931, 15.578678], [0.705079, 8.536153, 14.42279], [1.460077, 6.176402, 14.423746], [-1.403827, 3.23447, 13.265197], [3.572514, 5.595547, 13.263123], [0.739225, 7.261555, 12.287995], [-2.852182, 4.899747, 12.278092], [2.862718, 6.62239, 11.182492], [-0.686939, 4.26703, 11.185133], [0.718751, 5.988332, 10.17465], [-2.823358, 3.652077, 10.177015], [2.881972, 5.346987, 9.060096], [-0.698942, 3.011126, 9.065763], [-3.537473, 4.675985, 8.061326], [1.434849, 7.038397, 8.128008], [-1.455872, 4.080152, 6.927051], [-0.684473, 1.711022, 6.918099], [1.409027, 7.024438, 5.803088], [0.72349, 4.640302, 5.763806]]}, "relaxed_by_dft_angstrom": {"symbols": ["Co", "Co", "Co", "Co", "Co", "Co", "Co", "Co", "Co", "Co", "Co", "Co", "Co", "Co", "Co", "Co", "Co", "Co", "Co", "Co", "Co", "Co", "Co", "Co", "Co", "Co", "Co", "Co", "Co", "Co", "Co", "Co", "Co", "Co", "Co", "Co", "Co", "Co", "Co", "Co", "Co", "Co", "Co", "Co", "Co", "Co", "Co", "Co", "Co", "Co", "Co", "Co", "Co", "Co", "Co", "Co", "Co", "Co", "Co", "Co", "Co", "Co", "Co", "Co", "Co", "Co", "Co", "Co", "Co", "Co", "Co", "Co", "Co", "Co", "Co", "Si", "Co", "Co", "Co", "Co"], "cell": [[4.280244, 4.716176, 0.0], [-4.280244, 4.716176, 0.0], [0.0, 0.786029, 21.322806]], "positions": [[0.738947, 2.518367, 16.566074], [1.423827, 4.876779, 16.566934], [-1.423078, 6.588349, 17.662851], [-0.694616, 8.94629, 17.663162], [-3.558201, 5.957201, 18.695238], [1.438323, 3.598554, 18.695026], [2.863681, 5.308896, 19.763375], [-0.705117, 7.667389, 19.765445], [0.726691, 4.656452, 20.804127], [-2.848325, 7.012461, 20.804622], [2.86485, 3.224796, 0.546735], [-0.710604, 5.579206, 0.544064], [0.720505, 2.571084, 1.579283], [-2.849694, 4.925474, 1.586262], [-1.419758, 6.630146, 2.651822], [3.570835, 4.278571, 2.65675], [0.710778, 1.285834, 3.674814], [1.432366, 3.632967, 3.680293], [-1.408468, 5.360433, 4.791877], [-0.733655, 7.715584, 4.772914], [3.56588, 5.558407, 15.580534], [-1.402332, 7.918231, 15.584238], [0.705324, 3.811801, 14.429267], [-2.820529, 6.170957, 14.427161], [-1.404083, 7.966584, 13.271458], [-0.709018, 5.617792, 13.268002], [0.746049, 2.547159, 12.289086], [1.426485, 4.914749, 12.283005], [-1.419119, 6.630705, 11.189234], [-0.684177, 8.987463, 11.18385], [0.727643, 1.277127, 10.168277], [1.454771, 3.635489, 10.164482], [-1.399694, 5.358873, 9.084684], [-0.717692, 7.723281, 9.053069], [0.745868, 4.684664, 8.068685], [1.427354, 2.319459, 8.081051], [2.843782, 4.070965, 6.910079], [-0.657261, 6.43483, 6.93479], [1.423055, 2.299116, 5.778771], [-3.57989, 4.69804, 5.73183], [0.739283, 7.234647, 16.565297], [-2.856087, 4.877264, 16.566131], [2.857249, 6.588337, 17.662582], [-0.694988, 4.230128, 17.663373], [0.72197, 5.958286, 18.695888], [1.438565, 8.314332, 18.694547], [-1.416535, 5.308588, 19.763448], [-0.704688, 2.950605, 19.765217], [0.725848, 9.371593, 20.803766], [1.431253, 7.014418, 20.807405], [-1.415824, 3.224289, 0.54383], [-0.710502, 0.861971, 0.544316], [0.720658, 7.287086, 1.589635], [1.427679, 4.930063, 1.589742], [-1.422482, 1.920737, 2.646029], [-0.710966, 4.278429, 2.659324], [0.717999, 6.012631, 3.70067], [-2.843246, 3.636964, 3.703819], [2.852543, 5.363872, 4.774217], [-0.733665, 2.981576, 4.771641], [-0.713013, 5.558378, 15.582422], [-1.402128, 3.202076, 15.58351], [0.706079, 8.527213, 14.428671], [1.463807, 6.167853, 14.426377], [-1.400396, 3.251213, 13.270748], [3.575621, 5.608692, 13.261311], [0.747677, 7.268569, 12.294866], [-2.847614, 4.907857, 12.280917], [2.866736, 6.620641, 11.184597], [-0.687694, 4.27663, 11.187575], [0.721873, 5.971518, 10.194764], [-2.823942, 3.65215, 10.16629], [2.88925, 5.31961, 9.081762], [-0.681595, 3.017618, 9.067299], [-3.531015, 4.680659, 8.046936], [1.464419, 7.035881, 8.155043], [-1.459167, 4.090811, 6.920313], [-0.703281, 1.718251, 6.918889], [1.382927, 7.023646, 5.803626], [0.71873, 4.626676, 5.745007]]}}, {"cell": "clean (10-13) twin boundary", "dft_version": "0.2.0", "k_mesh": [5, 4, 2], "energy_eV": -492624.10364061885, "stress_GPa": [[1.2645, -0.041, 0.0491], [-0.041, -0.2056, 0.6245], [0.0491, 0.6245, -1.3736]], "total_site_moment_bohr_magnetons": 182.85, "start_made_by": "relaxation in the learned potential PET-OMat", "start_angstrom": {"symbols": ["Co", "Co", "Co", "Co", "Co", "Co", "Co", "Co", "Co", "Co", "Co", "Co", "Co", "Co", "Co", "Co", "Co", "Co", "Co", "Co", "Co", "Co", "Co", "Co", "Co", "Co", "Co", "Co", "Co", "Co", "Co", "Co", "Co", "Co", "Co", "Co", "Co", "Co", "Co", "Co", "Co", "Co", "Co", "Co", "Co", "Co", "Co", "Co", "Co", "Co", "Co", "Co", "Co", "Co", "Co", "Co", "Co", "Co", "Co", "Co", "Co", "Co", "Co", "Co", "Co", "Co", "Co", "Co", "Co", "Co", "Co", "Co", "Co", "Co", "Co", "Co", "Co", "Co", "Co", "Co", "Co", "Co", "Co", "Co", "Co", "Co", "Co", "Co", "Co", "Co", "Co", "Co", "Co", "Co", "Co", "Co"], "cell": [[7.4136, -0.0, -0.0], [-1.2356, 7.573413, -0.0], [-1.215007, 3.408036, 18.323157]], "positions": [[-0.071308, 6.622977, 14.481164], [2.400143, 10.134631, 14.23582], [1.165683, 8.470798, 15.61734], [-0.070311, 4.372035, 15.399248], [2.402095, 10.296046, 16.721732], [1.16606, 6.199172, 16.549107], [-0.068477, 4.54036, 17.865821], [-0.068237, 8.03134, 17.679883], [2.383431, 2.960263, 0.669732], [2.383671, 6.451243, 0.483794], [1.149134, 4.792431, 1.800508], [-0.086902, 0.695556, 1.627882], [2.385504, 6.619567, 2.950367], [1.149511, 2.520805, 2.732275], [-0.084949, 0.856972, 4.113794], [2.386501, 4.368625, 3.86845], [3.635179, 8.303129, 13.210129], [1.162331, 4.779273, 13.293184], [-0.075213, 2.949952, 12.064503], [-0.074289, 6.498415, 12.054003], [1.15883, 4.775444, 10.830948], [1.159183, 8.288173, 10.879035], [2.392717, 6.615387, 9.615849], [1.15929, 2.550564, 9.904503], [1.155904, 8.441039, 8.445111], [-0.077523, 4.376215, 8.733765], [1.156011, 2.70343, 7.470579], [1.156364, 6.216159, 7.518666], [2.389483, 4.493188, 6.295611], [2.390407, 8.041651, 6.285111], [1.152863, 6.21233, 5.05643], [1.151215, 2.688474, 5.139485], [2.399892, 6.622977, 14.481164], [4.871343, 10.134631, 14.23582], [3.636883, 8.470798, 15.61734], [2.400889, 4.372035, 15.399248], [4.873295, 10.296046, 16.721732], [3.63726, 6.199172, 16.549107], [2.402723, 4.54036, 17.865821], [2.402963, 8.03134, 17.679883], [4.854631, 2.960263, 0.669732], [4.854871, 6.451243, 0.483794], [3.620334, 4.792431, 1.800508], [2.384298, 0.695556, 1.627882], [4.856704, 6.619567, 2.950367], [3.620711, 2.520805, 2.732275], [2.386251, 0.856972, 4.113794], [4.857701, 4.368625, 3.86845], [-1.307221, 8.303129, 13.210129], [3.633531, 4.779273, 13.293184], [2.395987, 2.949952, 12.064503], [2.396911, 6.498415, 12.054003], [3.63003, 4.775444, 10.830948], [3.630383, 8.288173, 10.879035], [4.863917, 6.615387, 9.615849], [3.63049, 2.550564, 9.904503], [3.627104, 8.441039, 8.445111], [2.393677, 4.376215, 8.733765], [3.627211, 2.70343, 7.470579], [3.627564, 6.216159, 7.518666], [4.860683, 4.493188, 6.295611], [4.861607, 8.041651, 6.285111], [3.624063, 6.21233, 5.05643], [3.622415, 2.688474, 5.139485], [4.871092, 6.622977, 14.481164], [-0.071057, 10.134631, 14.23582], [-1.305517, 8.470798, 15.61734], [4.872089, 4.372035, 15.399248], [-0.069105, 10.296046, 16.721732], [-1.30514, 6.199172, 16.549107], [4.873923, 4.54036, 17.865821], [4.874163, 8.03134, 17.679883], [-0.087769, 2.960263, 0.669732], [-0.087529, 6.451243, 0.483794], [6.091534, 4.792431, 1.800508], [4.855498, 0.695556, 1.627882], [-0.085696, 6.619567, 2.950367], [6.091911, 2.520805, 2.732275], [4.857451, 0.856972, 4.113794], [-0.084699, 4.368625, 3.86845], [1.163979, 8.303129, 13.210129], [6.104731, 4.779273, 13.293184], [4.867187, 2.949952, 12.064503], [4.868111, 6.498415, 12.054003], [6.10123, 4.775444, 10.830948], [-1.312017, 8.288173, 10.879035], [-0.078483, 6.615387, 9.615849], [6.10169, 2.550564, 9.904503], [-1.315296, 8.441039, 8.445111], [4.864877, 4.376215, 8.733765], [6.098411, 2.70343, 7.470579], [6.098764, 6.216159, 7.518666], [-0.081717, 4.493188, 6.295611], [-0.080793, 8.041651, 6.285111], [6.095263, 6.21233, 5.05643], [6.093615, 2.688474, 5.139485]]}, "relaxed_by_dft_angstrom": {"symbols": ["Co", "Co", "Co", "Co", "Co", "Co", "Co", "Co", "Co", "Co", "Co", "Co", "Co", "Co", "Co", "Co", "Co", "Co", "Co", "Co", "Co", "Co", "Co", "Co", "Co", "Co", "Co", "Co", "Co", "Co", "Co", "Co", "Co", "Co", "Co", "Co", "Co", "Co", "Co", "Co", "Co", "Co", "Co", "Co", "Co", "Co", "Co", "Co", "Co", "Co", "Co", "Co", "Co", "Co", "Co", "Co", "Co", "Co", "Co", "Co", "Co", "Co", "Co", "Co", "Co", "Co", "Co", "Co", "Co", "Co", "Co", "Co", "Co", "Co", "Co", "Co", "Co", "Co", "Co", "Co", "Co", "Co", "Co", "Co", "Co", "Co", "Co", "Co", "Co", "Co", "Co", "Co", "Co", "Co", "Co", "Co"], "cell": [[7.4136, 0.0, 0.0], [-1.2356, 7.573413, 0.0], [-1.215007, 3.408036, 18.323157]], "positions": [[-0.06932, 6.64885, 14.47396], [2.400984, 10.188951, 14.239893], [1.166637, 8.493924, 15.610114], [-0.069882, 4.396785, 15.414468], [2.402877, 10.306472, 16.720107], [1.166482, 6.215333, 16.553379], [-0.067511, 4.54457, 17.866509], [-0.068581, 8.035026, 17.674411], [2.383775, 2.956576, 0.675203], [2.382705, 6.447033, 0.483105], [1.148712, 4.776269, 1.796236], [-0.087683, 0.68513, 1.629508], [2.385076, 6.594818, 2.935146], [1.148557, 2.497679, 2.739501], [-0.08579, 0.802652, 4.109722], [2.384514, 4.342753, 3.875654], [3.637808, 8.35349, 13.205769], [1.164238, 4.825351, 13.292336], [-0.073833, 2.960245, 12.063854], [-0.073758, 6.544958, 12.053278], [1.159217, 4.806254, 10.841246], [1.15712, 8.32475, 10.874947], [2.392562, 6.612077, 9.636264], [1.158405, 2.586865, 9.895426], [1.156789, 8.404738, 8.454189], [-0.077368, 4.379525, 8.713351], [1.158074, 2.666853, 7.474667], [1.155977, 6.185349, 7.508368], [2.388952, 4.446644, 6.296336], [2.389027, 8.031358, 6.285761], [1.150956, 6.166251, 5.057279], [1.148586, 2.638112, 5.143846], [2.40188, 6.64885, 14.47396], [4.872184, 10.188951, 14.239893], [3.637837, 8.493924, 15.610114], [2.401318, 4.396785, 15.414468], [4.874077, 10.306472, 16.720107], [3.637682, 6.215333, 16.553379], [2.403689, 4.54457, 17.866509], [2.402619, 8.035026, 17.674411], [4.854975, 2.956576, 0.675203], [4.853905, 6.447033, 0.483105], [3.619912, 4.776269, 1.796236], [2.383517, 0.68513, 1.629508], [4.856276, 6.594818, 2.935146], [3.619757, 2.497679, 2.739501], [2.38541, 0.802652, 4.109722], [4.855714, 4.342753, 3.875654], [-1.304592, 8.35349, 13.205769], [3.635438, 4.825351, 13.292336], [2.397367, 2.960245, 12.063854], [2.397442, 6.544958, 12.053278], [3.630417, 4.806254, 10.841246], [3.62832, 8.32475, 10.874947], [4.863762, 6.612077, 9.636264], [3.629605, 2.586865, 9.895426], [3.627989, 8.404738, 8.454189], [2.393832, 4.379525, 8.713351], [3.629274, 2.666853, 7.474667], [3.627177, 6.185349, 7.508368], [4.860152, 4.446644, 6.296336], [4.860227, 8.031358, 6.285761], [3.622156, 6.166251, 5.057279], [3.619786, 2.638112, 5.143846], [4.87308, 6.64885, 14.47396], [-0.070216, 10.188951, 14.239893], [-1.304563, 8.493924, 15.610114], [4.872518, 4.396785, 15.414468], [-0.068323, 10.306472, 16.720107], [-1.304718, 6.215333, 16.553379], [4.874889, 4.54457, 17.866509], [4.873819, 8.035026, 17.674411], [-0.087425, 2.956576, 0.675203], [-0.088495, 6.447033, 0.483105], [6.091112, 4.776269, 1.796236], [4.854717, 0.68513, 1.629508], [-0.086124, 6.594818, 2.935146], [6.090957, 2.497679, 2.739501], [4.85661, 0.802652, 4.109722], [-0.086686, 4.342753, 3.875654], [1.166608, 8.35349, 13.205769], [6.106638, 4.825351, 13.292336], [4.868567, 2.960245, 12.063854], [4.868642, 6.544958, 12.053278], [6.101617, 4.806254, 10.841246], [-1.31408, 8.32475, 10.874947], [-0.078638, 6.612077, 9.636264], [6.100805, 2.586865, 9.895426], [-1.314411, 8.404738, 8.454189], [4.865032, 4.379525, 8.713351], [6.100474, 2.666853, 7.474667], [6.098377, 6.185349, 7.508368], [-0.082248, 4.446644, 6.296336], [-0.082173, 8.031358, 6.285761], [6.093356, 6.166251, 5.057279], [6.090986, 2.638112, 5.143846]]}}, {"cell": "(10-13) twin boundary with one Si", "site": "in place of one Co, 0.0 Å from site 1, with like sites only 2.33 Å apart, 11 neighbours at 2.35–2.52 Å and the next at 3.42", "energy_from_the_grain_eV": -0.102, "dft_version": "0.2.0", "k_mesh": [5, 4, 2], "energy_eV": -488132.4650964928, "stress_GPa": [[1.3004, -0.016, 0.026], [-0.016, -0.1322, 0.4897], [0.026, 0.4897, -1.2147]], "total_site_moment_bohr_magnetons": 179.76, "start_made_by": "relaxation in the learned potential PET-OMat", "start_angstrom": {"symbols": ["Co", "Co", "Co", "Co", "Co", "Co", "Co", "Co", "Co", "Co", "Co", "Co", "Co", "Co", "Co", "Co", "Co", "Co", "Co", "Co", "Co", "Co", "Co", "Co", "Co", "Co", "Co", "Co", "Co", "Co", "Co", "Co", "Co", "Co", "Co", "Co", "Co", "Co", "Co", "Co", "Co", "Co", "Co", "Co", "Co", "Co", "Co", "Co", "Co", "Co", "Co", "Co", "Co", "Co", "Co", "Co", "Co", "Co", "Co", "Co", "Co", "Co", "Co", "Co", "Co", "Co", "Co", "Co", "Co", "Co", "Co", "Co", "Co", "Co", "Co", "Co", "Co", "Co", "Co", "Co", "Co", "Co", "Co", "Co", "Co", "Co", "Co", "Co", "Co", "Co", "Si", "Co", "Co", "Co", "Co", "Co"], "cell": [[7.4136, 0.0, 0.0], [-1.2356, 7.573413, 0.0], [-1.215007, 3.408036, 18.323157]], "positions": [[-0.065304, 6.654366, 14.477704], [2.40436, 10.1941, 14.24388], [1.168842, 8.49864, 15.615026], [-0.067361, 4.401218, 15.419034], [2.404941, 10.310326, 16.72465], [1.169516, 6.218831, 16.557449], [-0.066169, 4.547777, 17.872062], [-0.066787, 8.037181, 17.67943], [2.384635, 2.959137, 0.679912], [2.384003, 6.449078, 0.488501], [1.148061, 4.778438, 1.801512], [-0.087228, 0.687278, 1.636033], [2.386224, 6.595647, 2.941427], [1.149476, 2.499073, 2.744199], [-0.085935, 0.802514, 4.115838], [2.383709, 4.344803, 3.878657], [3.644112, 8.359577, 13.208813], [1.166449, 4.831741, 13.295756], [-0.073901, 2.968106, 12.064119], [-0.071697, 6.551868, 12.05568], [1.160387, 4.81377, 10.843825], [1.153471, 8.331962, 10.879753], [2.397239, 6.625552, 9.632435], [1.161942, 2.593573, 9.901734], [1.158593, 8.404994, 8.459575], [-0.075333, 4.390595, 8.726721], [1.185356, 2.670056, 7.474333], [1.155439, 6.188395, 7.512023], [2.389196, 4.454738, 6.297848], [2.381187, 8.025874, 6.287129], [1.146444, 6.15818, 5.067019], [1.152935, 2.636961, 5.141704], [2.406226, 6.654586, 14.477204], [4.875401, 10.194284, 14.243333], [3.640056, 8.498611, 15.614215], [2.404143, 4.401604, 15.418574], [4.875792, 10.31018, 16.724914], [3.640644, 6.219026, 16.55875], [2.405904, 4.547728, 17.871922], [2.405018, 8.037516, 17.679486], [4.857445, 2.958493, 0.683263], [4.855255, 6.449678, 0.488849], [3.620567, 4.777834, 1.8015], [2.384394, 0.68543, 1.634071], [4.856138, 6.595112, 2.942079], [3.620044, 2.498652, 2.744134], [2.384631, 0.798764, 4.111179], [4.856635, 4.342937, 3.883429], [-1.298372, 8.359327, 13.20997], [3.638106, 4.831408, 13.29538], [2.398602, 2.970173, 12.065088], [2.398197, 6.551259, 12.054448], [3.631064, 4.817352, 10.841008], [3.625087, 8.331585, 10.87828], [4.861361, 6.620529, 9.63553], [3.624584, 2.594247, 9.901644], [3.621713, 8.416238, 8.453778], [2.395065, 4.390809, 8.716672], [3.607494, 2.670845, 7.473412], [3.628447, 6.191127, 7.513542], [4.854016, 4.445945, 6.299569], [4.860397, 8.03334, 6.285133], [3.626873, 6.165493, 5.071437], [3.609538, 2.636429, 5.141566], [4.877074, 6.654772, 14.478269], [-0.066683, 10.194464, 14.243824], [-1.302243, 8.498844, 15.614658], [4.875272, 4.401757, 15.418398], [-0.066485, 10.310452, 16.725261], [-1.301596, 6.219139, 16.558627], [4.87676, 4.547548, 17.871669], [4.875606, 8.037661, 17.679516], [-0.088311, 2.958622, 0.683267], [-0.08815, 6.44915, 0.488805], [6.090564, 4.77662, 1.802048], [4.856335, 0.687109, 1.636199], [-0.087084, 6.594142, 2.94166], [6.091299, 2.495839, 2.764128], [4.855499, 0.802808, 4.11562], [-0.090533, 4.341348, 3.881975], [1.172571, 8.359044, 13.210233], [6.109258, 4.831444, 13.296599], [4.870678, 2.968684, 12.064122], [4.870166, 6.552286, 12.05743], [6.10241, 4.816433, 10.843499], [-1.318151, 8.330497, 10.8788], [-0.083658, 6.623045, 9.632544], [6.100143, 2.594848, 9.915713], [-1.305005, 8.414287, 8.455129], [4.865799, 4.390462, 8.726223], [6.103001, 2.665467, 7.500805], [6.097052, 6.193629, 7.511405], [-0.077826, 4.442336, 6.298483], [-0.076099, 8.027879, 6.288107], [6.091571, 6.166835, 5.06705], [6.088246, 2.642633, 5.163076]]}, "relaxed_by_dft_angstrom": {"symbols": ["Co", "Co", "Co", "Co", "Co", "Co", "Co", "Co", "Co", "Co", "Co", "Co", "Co", "Co", "Co", "Co", "Co", "Co", "Co", "Co", "Co", "Co", "Co", "Co", "Co", "Co", "Co", "Co", "Co", "Co", "Co", "Co", "Co", "Co", "Co", "Co", "Co", "Co", "Co", "Co", "Co", "Co", "Co", "Co", "Co", "Co", "Co", "Co", "Co", "Co", "Co", "Co", "Co", "Co", "Co", "Co", "Co", "Co", "Co", "Co", "Co", "Co", "Co", "Co", "Co", "Co", "Co", "Co", "Co", "Co", "Co", "Co", "Co", "Co", "Co", "Co", "Co", "Co", "Co", "Co", "Co", "Co", "Co", "Co", "Co", "Co", "Co", "Co", "Co", "Co", "Si", "Co", "Co", "Co", "Co", "Co"], "cell": [[7.4136, 0.0, 0.0], [-1.2356, 7.573413, 0.0], [-1.215007, 3.408036, 18.323157]], "positions": [[-0.065588, 6.649301, 14.476496], [2.404639, 10.190599, 14.243639], [1.16827, 8.495296, 15.614472], [-0.067068, 4.397988, 15.422736], [2.405001, 10.309115, 16.720899], [1.168731, 6.217331, 16.558424], [-0.066391, 4.54733, 17.870342], [-0.067268, 8.034806, 17.681808], [2.384463, 2.959513, 0.677168], [2.38445, 6.44903, 0.489617], [1.149413, 4.780952, 1.79485], [-0.087274, 0.688788, 1.638319], [2.387023, 6.599585, 2.935911], [1.15101, 2.501046, 2.743507], [-0.085886, 0.813373, 4.110347], [2.384641, 4.353283, 3.876536], [3.643133, 8.350809, 13.211738], [1.167893, 4.82282, 13.294132], [-0.074682, 2.959527, 12.056453], [-0.070372, 6.546756, 12.054196], [1.163409, 4.80402, 10.842648], [1.150695, 8.325988, 10.878303], [2.396603, 6.626626, 9.629135], [1.161189, 2.5876, 9.898882], [1.158836, 8.405972, 8.459531], [-0.081137, 4.397944, 8.740744], [1.182084, 2.672762, 7.468869], [1.156951, 6.198929, 7.508023], [2.389864, 4.467614, 6.290483], [2.378321, 8.034631, 6.286621], [1.145521, 6.163063, 5.066591], [1.159419, 2.648203, 5.137261], [2.405918, 6.647879, 14.475786], [4.875582, 10.190734, 14.24282], [3.639666, 8.495372, 15.613022], [2.403957, 4.398182, 15.422695], [4.875492, 10.310177, 16.71979], [3.639938, 6.216868, 16.560812], [2.405329, 4.548127, 17.870002], [2.405165, 8.03546, 17.680843], [4.858248, 2.960716, 0.680146], [4.855262, 6.448871, 0.493067], [3.620426, 4.781059, 1.795042], [2.383927, 0.685993, 1.63646], [4.85606, 6.598472, 2.940999], [3.619151, 2.500477, 2.742676], [2.384237, 0.802074, 4.110821], [4.858146, 4.347314, 3.88484], [-1.296534, 8.351296, 13.212782], [3.637235, 4.823916, 13.292638], [2.398928, 2.96349, 12.066481], [2.397685, 6.545796, 12.05331], [3.626454, 4.809049, 10.83936], [3.625221, 8.32253, 10.878277], [4.859213, 6.600333, 9.628165], [3.622873, 2.587092, 9.899395], [3.620297, 8.417806, 8.458707], [2.394464, 4.391275, 8.712687], [3.612845, 2.67412, 7.46792], [3.628783, 6.201182, 7.514073], [4.851001, 4.450775, 6.303061], [4.860147, 8.033237, 6.295696], [3.627576, 6.179628, 5.075513], [3.603927, 2.648082, 5.135678], [4.87658, 6.650119, 14.478537], [-0.066764, 10.190085, 14.244324], [-1.3028, 8.495516, 15.614072], [4.874188, 4.398862, 15.422139], [-0.06644, 10.309889, 16.721623], [-1.301862, 6.217485, 16.560978], [4.876725, 4.546729, 17.868829], [4.875663, 8.037443, 17.679787], [-0.089332, 2.9597, 0.680977], [-0.088481, 6.447861, 0.491277], [6.090814, 4.78043, 1.798858], [4.856015, 0.690021, 1.636179], [-0.087176, 6.59659, 2.938132], [6.091228, 2.494089, 2.770779], [4.855624, 0.813656, 4.10923], [-0.09173, 4.343427, 3.883478], [1.173652, 8.352027, 13.211318], [6.110239, 4.827027, 13.29848], [4.871631, 2.960537, 12.056299], [4.868983, 6.546616, 12.060164], [6.101675, 4.810919, 10.85553], [-1.318033, 8.325491, 10.883903], [-0.079519, 6.612116, 9.619174], [6.100002, 2.592125, 9.930279], [-1.302505, 8.417478, 8.465169], [4.870744, 4.392458, 8.738934], [6.105134, 2.668239, 7.508597], [6.096888, 6.211983, 7.514102], [-0.07562, 4.44887, 6.302912], [-0.071904, 8.036639, 6.28954], [6.090687, 6.174911, 5.073361], [6.087926, 2.653649, 5.161074]]}}, {"cell": "(10-13) twin boundary with one Si", "site": "in place of one Co, 0.0 Å from site 8, with like sites only 2.47 Å apart, 12 neighbours at 2.41–2.52 Å and the next at 3.46", "energy_from_the_grain_eV": -0.054, "dft_version": "0.2.0", "k_mesh": [5, 4, 2], "energy_eV": -488132.41759219335, "stress_GPa": [[1.1558, -0.0218, 0.0414], [-0.0218, -0.2268, 0.6429], [0.0414, 0.6429, -1.4007]], "total_site_moment_bohr_magnetons": 180.08, "start_made_by": "relaxation in the learned potential PET-OMat", "start_angstrom": {"symbols": ["Co", "Co", "Co", "Co", "Co", "Co", "Co", "Co", "Co", "Co", "Co", "Co", "Co", "Co", "Co", "Co", "Co", "Co", "Co", "Co", "Co", "Co", "Co", "Co", "Co", "Co", "Co", "Co", "Co", "Co", "Co", "Co", "Co", "Co", "Co", "Co", "Co", "Co", "Co", "Co", "Co", "Co", "Co", "Co", "Co", "Co", "Co", "Co", "Co", "Co", "Co", "Co", "Co", "Co", "Co", "Co", "Co", "Co", "Co", "Co", "Co", "Co", "Co", "Co", "Co", "Co", "Co", "Co", "Co", "Co", "Co", "Co", "Co", "Co", "Co", "Co", "Co", "Si", "Co", "Co", "Co", "Co", "Co", "Co", "Co", "Co", "Co", "Co", "Co", "Co", "Co", "Co", "Co", "Co", "Co", "Co"], "cell": [[7.4136, 0.0, 0.0], [-1.2356, 7.573413, 0.0], [-1.215007, 3.408036, 18.323157]], "positions": [[-0.065833, 6.654188, 14.479752], [2.404004, 10.193568, 14.245594], [1.168535, 8.500038, 15.616357], [-0.067067, 4.402218, 15.420142], [2.404723, 10.313242, 16.725826], [1.169038, 6.220613, 16.55981], [-0.065503, 4.552217, 17.872051], [-0.06777, 8.037758, 17.679195], [2.384592, 2.962821, 0.678146], [2.386805, 6.462359, 0.492686], [1.154236, 4.788885, 1.797977], [-0.087071, 0.687885, 1.634458], [2.384366, 6.600858, 2.940071], [1.168188, 2.506391, 2.747962], [-0.085939, 0.800874, 4.124531], [2.382846, 4.350016, 3.881918], [3.643249, 8.35749, 13.210535], [1.166536, 4.829446, 13.297804], [-0.072897, 2.963287, 12.068629], [-0.072352, 6.548135, 12.058003], [1.160038, 4.809236, 10.84583], [1.154653, 8.327226, 10.880114], [2.392341, 6.614679, 9.640549], [1.158281, 2.588781, 9.901196], [1.157627, 8.405434, 8.458422], [-0.077475, 4.378483, 8.71627], [1.160939, 2.668257, 7.482432], [1.155971, 6.188125, 7.51025], [2.388613, 4.450328, 6.30259], [2.390731, 8.032583, 6.288594], [1.145192, 6.160129, 5.054978], [1.153814, 2.640315, 5.156516], [2.405727, 6.65401, 14.480105], [4.875081, 10.194042, 14.244635], [3.639842, 8.500662, 15.614707], [2.403276, 4.401861, 15.42008], [4.875745, 10.313912, 16.724486], [3.639431, 6.22266, 16.56232], [2.404417, 4.552498, 17.871491], [2.403795, 8.040555, 17.680665], [4.855014, 2.969902, 0.673785], [4.856093, 6.451846, 0.489501], [3.61414, 4.78678, 1.800697], [2.38427, 0.691827, 1.635089], [4.856889, 6.59465, 2.938989], [3.602539, 2.505794, 2.748317], [2.384922, 0.800691, 4.115773], [4.847952, 4.346846, 3.882176], [-1.299108, 8.357415, 13.209735], [3.638063, 4.829509, 13.297889], [2.398494, 2.964149, 12.069242], [2.399077, 6.547944, 12.058434], [3.631703, 4.809423, 10.845655], [3.626659, 8.327163, 10.879291], [4.863342, 6.612451, 9.640194], [3.629841, 2.588595, 9.901104], [3.629237, 8.406648, 8.45862], [2.39508, 4.382483, 8.718981], [3.630484, 2.668127, 7.482365], [3.627865, 6.186566, 7.511928], [4.860448, 4.448138, 6.301448], [4.859611, 8.027715, 6.294526], [3.625828, 6.16283, 5.055209], [3.608084, 2.640205, 5.156246], [4.876838, 6.654913, 14.480359], [-0.067066, 10.193418, 14.245777], [-1.302465, 8.501321, 15.613964], [4.874849, 4.403928, 15.420486], [-0.067182, 10.312023, 16.729007], [-1.301323, 6.222559, 16.562148], [4.876436, 4.547853, 17.867606], [4.876919, 8.043936, 17.678226], [-0.085457, 2.969693, 0.674533], [-0.092023, 6.4619, 0.495884], [6.091136, 4.790577, 1.792166], [4.856164, 0.688378, 1.632867], [-0.086489, 6.600339, 2.941078], [6.091231, 2.498727, 2.738186], [4.855952, 0.799634, 4.124579], [-0.080963, 4.344895, 3.880041], [1.172149, 8.357288, 13.211102], [6.10907, 4.829807, 13.297562], [4.869865, 2.96377, 12.068122], [4.870228, 6.547979, 12.05821], [6.102692, 4.808267, 10.845298], [-1.316574, 8.326684, 10.878118], [-0.078277, 6.612794, 9.639964], [6.101048, 2.588515, 9.898558], [-1.313506, 8.40617, 8.457995], [4.868014, 4.377988, 8.716524], [6.102565, 2.664186, 7.460009], [6.098991, 6.185477, 7.513728], [-0.083687, 4.447601, 6.300995], [-0.083653, 8.029826, 6.286613], [6.094177, 6.169501, 5.06123], [6.087835, 2.637265, 5.146472]]}, "relaxed_by_dft_angstrom": {"symbols": ["Co", "Co", "Co", "Co", "Co", "Co", "Co", "Co", "Co", "Co", "Co", "Co", "Co", "Co", "Co", "Co", "Co", "Co", "Co", "Co", "Co", "Co", "Co", "Co", "Co", "Co", "Co", "Co", "Co", "Co", "Co", "Co", "Co", "Co", "Co", "Co", "Co", "Co", "Co", "Co", "Co", "Co", "Co", "Co", "Co", "Co", "Co", "Co", "Co", "Co", "Co", "Co", "Co", "Co", "Co", "Co", "Co", "Co", "Co", "Co", "Co", "Co", "Co", "Co", "Co", "Co", "Co", "Co", "Co", "Co", "Co", "Co", "Co", "Co", "Co", "Co", "Co", "Si", "Co", "Co", "Co", "Co", "Co", "Co", "Co", "Co", "Co", "Co", "Co", "Co", "Co", "Co", "Co", "Co", "Co", "Co"], "cell": [[7.4136, 0.0, 0.0], [-1.2356, 7.573413, 0.0], [-1.215007, 3.408036, 18.323157]], "positions": [[-0.067288, 6.648226, 14.4798], [2.403801, 10.190232, 14.24683], [1.168695, 8.494684, 15.615849], [-0.06669, 4.398779, 15.425222], [2.404788, 10.309717, 16.717414], [1.168257, 6.216422, 16.557975], [-0.064177, 4.546416, 17.869606], [-0.067277, 8.029493, 17.688049], [2.384806, 2.956857, 0.68027], [2.387047, 6.46109, 0.488783], [1.156155, 4.798146, 1.794168], [-0.086534, 0.693224, 1.638305], [2.385634, 6.607232, 2.93777], [1.166526, 2.50733, 2.750142], [-0.089969, 0.812445, 4.131387], [2.384391, 4.3577, 3.879143], [3.643004, 8.350058, 13.209578], [1.166465, 4.8218, 13.295044], [-0.071759, 2.955622, 12.065064], [-0.072631, 6.543275, 12.059532], [1.159641, 4.802227, 10.849306], [1.153764, 8.322027, 10.878074], [2.391773, 6.611548, 9.640057], [1.15707, 2.588848, 9.904217], [1.15822, 8.409915, 8.457745], [-0.07589, 4.381442, 8.717234], [1.159681, 2.673354, 7.485934], [1.156546, 6.196029, 7.509466], [2.389756, 4.454422, 6.302598], [2.387303, 8.03776, 6.284129], [1.147433, 6.163019, 5.058523], [1.158016, 2.651676, 5.154044], [2.406429, 6.647637, 14.480329], [4.875187, 10.188391, 14.249714], [3.637835, 8.499696, 15.604948], [2.403559, 4.39859, 15.4248], [4.876458, 10.31453, 16.714919], [3.637709, 6.215989, 16.572405], [2.403225, 4.548925, 17.868364], [2.405445, 8.030168, 17.687551], [4.857278, 2.974367, 0.665619], [4.858161, 6.443893, 0.498063], [3.612208, 4.793907, 1.794148], [2.383372, 0.684027, 1.637183], [4.858688, 6.598923, 2.940465], [3.605102, 2.50618, 2.750202], [2.385396, 0.803797, 4.112104], [4.847375, 4.351218, 3.883517], [-1.298435, 8.350227, 13.210347], [3.638999, 4.822174, 13.293762], [2.398508, 2.9567, 12.069665], [2.398535, 6.542423, 12.059211], [3.630504, 4.801937, 10.849398], [3.625791, 8.320922, 10.873966], [4.863127, 6.60847, 9.63946], [3.628166, 2.589323, 9.904903], [3.630332, 8.407771, 8.456132], [2.394179, 4.382936, 8.719653], [3.63309, 2.673089, 7.486091], [3.627103, 6.190927, 7.51218], [4.862148, 4.455626, 6.301525], [4.858973, 8.032679, 6.315755], [3.6223, 6.172606, 5.056894], [3.606648, 2.651575, 5.153881], [4.876887, 6.652529, 14.476573], [-0.066483, 10.189574, 14.247425], [-1.300748, 8.49869, 15.606444], [4.873158, 4.403042, 15.422776], [-0.067519, 10.31045, 16.720947], [-1.300137, 6.214285, 16.573148], [4.876677, 4.542613, 17.859943], [4.875517, 8.053242, 17.659343], [-0.088159, 2.97429, 0.665043], [-0.09479, 6.455281, 0.50363], [6.09173, 4.79205, 1.78196], [4.85466, 0.688915, 1.634909], [-0.088924, 6.605694, 2.941182], [6.090689, 2.50482, 2.742067], [4.859753, 0.806528, 4.132296], [-0.080706, 4.350435, 3.880984], [1.172427, 8.348765, 13.216338], [6.109436, 4.821898, 13.292013], [4.869646, 2.95513, 12.064605], [4.870485, 6.542901, 12.058347], [6.10234, 4.800328, 10.849754], [-1.318264, 8.321202, 10.874061], [-0.07787, 6.610933, 9.640423], [6.099554, 2.587062, 9.89646], [-1.313024, 8.408158, 8.456253], [4.865392, 4.380874, 8.71819], [6.102939, 2.671051, 7.461258], [6.099861, 6.194136, 7.515342], [-0.084907, 4.457947, 6.300965], [-0.078072, 8.034023, 6.28153], [6.094807, 6.188931, 5.067897], [6.088442, 2.654554, 5.149759]]}}, {"cell": "(10-13) twin boundary with one Si", "site": "in place of one Co, 0.0 Å from site 5, with like sites only 2.47 Å apart, 12 neighbours at 2.43–2.50 Å and the next at 3.46", "energy_from_the_grain_eV": 0.006, "dft_version": "0.2.0", "k_mesh": [5, 4, 2], "energy_eV": -488132.3558959289, "stress_GPa": [[1.3093, -0.0152, 0.0036], [-0.0152, -0.485, 0.572], [0.0036, 0.572, -1.0176]], "total_site_moment_bohr_magnetons": 179.95, "start_made_by": "relaxation in the learned potential PET-OMat", "start_angstrom": {"symbols": ["Co", "Co", "Co", "Co", "Co", "Co", "Co", "Co", "Co", "Co", "Co", "Co", "Co", "Co", "Co", "Co", "Co", "Co", "Co", "Co", "Co", "Co", "Co", "Co", "Co", "Co", "Co", "Co", "Co", "Co", "Co", "Co", "Co", "Co", "Co", "Co", "Co", "Co", "Co", "Co", "Co", "Co", "Co", "Co", "Co", "Co", "Co", "Co", "Co", "Co", "Co", "Co", "Co", "Co", "Co", "Co", "Co", "Co", "Co", "Co", "Co", "Co", "Co", "Co", "Co", "Co", "Co", "Co", "Co", "Co", "Co", "Co", "Co", "Co", "Co", "Co", "Co", "Co", "Co", "Co", "Co", "Co", "Co", "Si", "Co", "Co", "Co", "Co", "Co", "Co", "Co", "Co", "Co", "Co", "Co", "Co"], "cell": [[7.4136, 0.0, 0.0], [-1.2356, 7.573413, 0.0], [-1.215007, 3.408036, 18.323157]], "positions": [[-0.058856, 6.652883, 14.481791], [2.408667, 10.190627, 14.23735], [1.169901, 8.496422, 15.614861], [-0.067381, 4.398409, 15.415358], [2.405916, 10.308923, 16.722318], [1.170493, 6.21684, 16.556062], [-0.065753, 4.548627, 17.868884], [-0.066149, 8.038209, 17.678023], [2.385109, 2.960214, 0.679187], [2.38432, 6.450862, 0.486414], [1.149017, 4.780254, 1.800743], [-0.086416, 0.689146, 1.633577], [2.385417, 6.598735, 2.940252], [1.149247, 2.501811, 2.744151], [-0.086596, 0.806437, 4.115404], [2.383991, 4.346845, 3.881328], [3.633781, 8.367638, 13.205043], [1.168705, 4.821035, 13.299727], [-0.075326, 2.978386, 12.06849], [-0.042508, 6.540052, 12.058683], [1.160968, 4.801628, 10.84363], [1.152107, 8.330677, 10.880833], [2.385808, 6.61612, 9.638485], [1.151473, 2.582827, 9.905028], [1.156601, 8.406879, 8.458463], [-0.078263, 4.381194, 8.722513], [1.158764, 2.671012, 7.482357], [1.155131, 6.186815, 7.515892], [2.388752, 4.450035, 6.302622], [2.388282, 8.034193, 6.291898], [1.15051, 6.16975, 5.063294], [1.145915, 2.641681, 5.150283], [2.402444, 6.653579, 14.480763], [4.877512, 10.193635, 14.238773], [3.641843, 8.498086, 15.612845], [2.405508, 4.400701, 15.41716], [4.876019, 10.310022, 16.723278], [3.643318, 6.220039, 16.553169], [2.406728, 4.548005, 17.869225], [2.405451, 8.038201, 17.677934], [4.856205, 2.960333, 0.678094], [4.855365, 6.450974, 0.487143], [3.620321, 4.78011, 1.80085], [2.384892, 0.688942, 1.633204], [4.856579, 6.598658, 2.940588], [3.620782, 2.501782, 2.74416], [2.384787, 0.80643, 4.114933], [4.855182, 4.34703, 3.881829], [-1.283423, 8.365659, 13.206189], [3.639889, 4.825522, 13.304351], [2.398438, 2.962281, 12.06821], [2.371103, 6.541576, 12.057862], [3.632146, 4.807921, 10.83944], [3.609894, 8.341039, 10.88497], [4.861269, 6.618366, 9.64231], [3.631134, 2.590002, 9.906782], [3.62819, 8.409303, 8.461055], [2.394553, 4.383224, 8.719416], [3.630637, 2.669939, 7.481886], [3.627771, 6.189184, 7.518572], [4.858999, 4.44972, 6.302523], [4.859325, 8.035416, 6.294496], [3.62169, 6.170275, 5.064455], [3.616971, 2.641427, 5.150306], [4.877676, 6.653088, 14.474013], [-0.070905, 10.185766, 14.239173], [-1.303225, 8.497551, 15.614042], [4.875398, 4.400926, 15.416069], [-0.06592, 10.309706, 16.721827], [-1.303427, 6.219986, 16.552847], [4.877094, 4.547676, 17.869802], [4.876255, 8.039437, 17.677003], [-0.086141, 2.960459, 0.677909], [-0.08681, 6.45129, 0.486424], [6.091555, 4.780033, 1.800453], [4.856271, 0.689051, 1.63378], [-0.086131, 6.59874, 2.940187], [6.091828, 2.502137, 2.744051], [4.85618, 0.806409, 4.115307], [-0.087311, 4.346978, 3.88163], [1.17427, 8.359413, 13.209333], [6.107995, 4.827978, 13.305971], [4.871097, 2.973806, 12.067975], [4.868824, 6.551275, 12.056588], [6.099789, 4.810951, 10.839528], [-1.306932, 8.337544, 10.888049], [-0.075722, 6.616142, 9.638985], [6.100504, 2.592371, 9.906034], [-1.315766, 8.408821, 8.460978], [4.864799, 4.383783, 8.721682], [6.100446, 2.670933, 7.48174], [6.095844, 6.189203, 7.518933], [-0.084056, 4.450282, 6.303418], [-0.083324, 8.034685, 6.292029], [6.092918, 6.170376, 5.064824], [6.088528, 2.641639, 5.149979]]}, "relaxed_by_dft_angstrom": {"symbols": ["Co", "Co", "Co", "Co", "Co", "Co", "Co", "Co", "Co", "Co", "Co", "Co", "Co", "Co", "Co", "Co", "Co", "Co", "Co", "Co", "Co", "Co", "Co", "Co", "Co", "Co", "Co", "Co", "Co", "Co", "Co", "Co", "Co", "Co", "Co", "Co", "Co", "Co", "Co", "Co", "Co", "Co", "Co", "Co", "Co", "Co", "Co", "Co", "Co", "Co", "Co", "Co", "Co", "Co", "Co", "Co", "Co", "Co", "Co", "Co", "Co", "Co", "Co", "Co", "Co", "Co", "Co", "Co", "Co", "Co", "Co", "Co", "Co", "Co", "Co", "Co", "Co", "Co", "Co", "Co", "Co", "Co", "Co", "Si", "Co", "Co", "Co", "Co", "Co", "Co", "Co", "Co", "Co", "Co", "Co", "Co"], "cell": [[7.4136, 0.0, 0.0], [-1.2356, 7.573413, 0.0], [-1.215007, 3.408036, 18.323157]], "positions": [[-0.055076, 6.645675, 14.484105], [2.409221, 10.187465, 14.231251], [1.170095, 8.492346, 15.614549], [-0.067858, 4.3976, 15.406055], [2.405315, 10.303995, 16.724192], [1.170326, 6.211482, 16.55996], [-0.065773, 4.545933, 17.870051], [-0.066515, 8.039004, 17.675378], [2.384615, 2.959286, 0.68108], [2.383637, 6.45344, 0.484127], [1.149069, 4.78099, 1.799917], [-0.086036, 0.691947, 1.634092], [2.386239, 6.599915, 2.937828], [1.149242, 2.506314, 2.745093], [-0.086736, 0.810056, 4.116073], [2.384307, 4.351781, 3.881218], [3.633921, 8.362967, 13.201244], [1.170066, 4.811267, 13.299839], [-0.074099, 2.981405, 12.067436], [-0.041053, 6.530263, 12.059782], [1.160562, 4.794098, 10.841638], [1.148036, 8.331292, 10.881125], [2.382766, 6.613595, 9.636861], [1.14687, 2.579499, 9.907363], [1.158254, 8.408223, 8.456469], [-0.078737, 4.386715, 8.73107], [1.160994, 2.677193, 7.489329], [1.15513, 6.19068, 7.510566], [2.387474, 4.453411, 6.300959], [2.389792, 8.039172, 6.29558], [1.149676, 6.176645, 5.064004], [1.144596, 2.648796, 5.151415], [2.399909, 6.645216, 14.48413], [4.880266, 10.191329, 14.234385], [3.642555, 8.492958, 15.612167], [2.406073, 4.399322, 15.40901], [4.877189, 10.305291, 16.725915], [3.644628, 6.225339, 16.545155], [2.407068, 4.546329, 17.871037], [2.405856, 8.038103, 17.676087], [4.856798, 2.960554, 0.675791], [4.855259, 6.452853, 0.486759], [3.620677, 4.779763, 1.800736], [2.384842, 0.689779, 1.637066], [4.856611, 6.600604, 2.93898], [3.621675, 2.505757, 2.744072], [2.384841, 0.809624, 4.116662], [4.855308, 4.354111, 3.880443], [-1.280382, 8.362916, 13.202163], [3.643608, 4.818069, 13.312986], [2.397653, 2.958448, 12.068419], [2.368942, 6.532162, 12.05791], [3.633626, 4.798679, 10.828185], [3.605875, 8.338567, 10.888949], [4.860583, 6.609084, 9.625567], [3.62812, 2.588661, 9.908977], [3.629772, 8.41236, 8.462908], [2.393365, 4.389331, 8.726759], [3.629928, 2.671109, 7.481921], [3.628159, 6.199121, 7.524018], [4.859459, 4.45338, 6.303262], [4.859389, 8.042883, 6.295336], [3.62135, 6.177115, 5.068711], [3.617947, 2.648286, 5.148912], [4.878078, 6.641325, 14.488473], [-0.070588, 10.177894, 14.236858], [-1.304319, 8.49339, 15.611235], [4.875725, 4.394323, 15.420926], [-0.065674, 10.309072, 16.717794], [-1.304539, 6.224913, 16.544517], [4.876963, 4.544512, 17.872522], [4.876625, 8.042021, 17.677777], [-0.086354, 2.960147, 0.675898], [-0.085832, 6.453706, 0.485263], [6.091973, 4.779966, 1.800666], [4.855509, 0.691506, 1.634186], [-0.086632, 6.600608, 2.938331], [6.091714, 2.506483, 2.742841], [4.856114, 0.809289, 4.115987], [-0.087217, 4.352576, 3.881404], [1.178873, 8.355847, 13.210316], [6.105011, 4.820863, 13.313548], [4.87158, 2.970608, 12.064656], [4.868794, 6.55, 12.059376], [6.095226, 4.802308, 10.826826], [-1.310161, 8.336726, 10.894748], [-0.073653, 6.613385, 9.639479], [6.100615, 2.592671, 9.906508], [-1.315863, 8.413171, 8.46621], [4.864687, 4.382357, 8.720788], [6.103548, 2.670286, 7.477552], [6.095378, 6.199597, 7.525448], [-0.082447, 4.453132, 6.30323], [-0.084648, 8.041969, 6.297765], [6.09301, 6.177669, 5.069583], [6.087986, 2.649107, 5.146542]]}}, {"cell": "clean Σ7(0001) twist boundary", "dft_version": "0.2.0", "k_mesh": [5, 5, 2], "energy_eV": -431046.17620130535, "stress_GPa": [[-1.3442, -0.006, 0.0108], [-0.006, -1.329, -0.0313], [0.0108, -0.0313, -3.2466]], "total_site_moment_bohr_magnetons": 160.09, "start_made_by": "relaxation in the learned potential PET-OMat", "start_angstrom": {"symbols": ["Co", "Co", "Co", "Co", "Co", "Co", "Co", "Co", "Co", "Co", "Co", "Co", "Co", "Co", "Co", "Co", "Co", "Co", "Co", "Co", "Co", "Co", "Co", "Co", "Co", "Co", "Co", "Co", "Co", "Co", "Co", "Co", "Co", "Co", "Co", "Co", "Co", "Co", "Co", "Co", "Co", "Co", "Co", "Co", "Co", "Co", "Co", "Co", "Co", "Co", "Co", "Co", "Co", "Co", "Co", "Co", "Co", "Co", "Co", "Co", "Co", "Co", "Co", "Co", "Co", "Co", "Co", "Co", "Co", "Co", "Co", "Co", "Co", "Co", "Co", "Co", "Co", "Co", "Co", "Co", "Co", "Co", "Co", "Co"], "cell": [[6.178, 2.140122, 0.0], [1.2356, 6.420366, 0.0], [1.2356, -3.56687, 24.167073]], "positions": [[3.109958, 3.232717, 21.205928], [8.099019, 4.728176, 19.216501], [3.102737, -1.06841, 21.168282], [1.842533, -1.735277, 19.167559], [4.30839, 1.082923, 21.205928], [3.066512, 0.329176, 19.167559], [5.570951, 3.195693, 21.205928], [4.329766, 2.503778, 19.193029], [5.565366, -1.063092, 21.180393], [5.607125, 4.547676, 19.216501], [6.792076, 1.072266, 21.168282], [5.461155, 0.375604, 19.216501], [8.036886, 3.227232, 21.168282], [6.844653, 2.497068, 19.167559], [0.62075, 0.366037, 1.018913], [8.038783, 4.641519, 23.182431], [1.853599, 2.504658, 1.017459], [1.856845, -1.771724, 23.183884], [3.093213, 4.64079, 1.018913], [3.09092, 0.359794, 23.183884], [4.332936, 6.784751, 1.018913], [4.329766, 2.503778, 23.198662], [4.329766, 2.503778, 1.002681], [4.326596, -1.777195, 23.182431], [5.568612, 4.647761, 1.017459], [5.56632, 0.366766, 23.182431], [6.802687, 6.77928, 1.017459], [6.805933, 2.502897, 23.183884], [0.560513, 0.27938, 4.984842], [5.549575, 1.774838, 2.995415], [1.814879, 2.510487, 5.033784], [0.622646, 1.780323, 3.033061], [3.198378, 4.631952, 4.984842], [1.867456, 3.935289, 3.033061], [3.052408, 0.459879, 4.984842], [3.094166, 6.070648, 3.02095], [4.329766, 2.503778, 5.008314], [3.088582, 1.811862, 2.995415], [5.593021, 4.678379, 5.033784], [4.351142, 3.924633, 2.995415], [6.816999, 6.742833, 5.033784], [5.556796, 6.075965, 3.033061], [1.35106, -1.677017, 15.078952], [6.196111, 0.234161, 17.068379], [4.862754, 3.838095, 15.116598], [3.460077, 3.582513, 17.117321], [7.140845, 2.893567, 15.078952], [5.698824, 2.717583, 17.117321], [3.261794, -0.125582, 15.078952], [1.858566, -0.349718, 17.091851], [6.800966, 5.357274, 15.104486], [4.126539, -1.165478, 17.068379], [2.90772, 2.2982, 15.116598], [7.609048, 4.162406, 17.068379], [5.218825, 1.375039, 15.116598], [3.830398, 1.211237, 17.117321], [2.564355, 4.742569, 11.098894], [6.095178, 0.264987, 13.102449], [4.855951, 3.824851, 11.100347], [3.448776, 3.620003, 13.100996], [7.151322, 2.913273, 11.098894], [5.736941, 2.708625, 13.100996], [3.273622, -0.144509, 11.098894], [1.858566, -0.349718, 13.086218], [6.800966, 5.357274, 11.115126], [5.38591, 5.152064, 13.102449], [2.922591, 2.298931, 11.100347], [1.508211, 2.094282, 13.102449], [5.210756, 1.387552, 11.100347], [3.803581, 1.182705, 13.100996], [2.463421, 4.773394, 7.132964], [7.308473, 6.684573, 9.122391], [4.829134, 3.796319, 7.084023], [3.440708, 3.632517, 9.084745], [1.050484, 0.84515, 7.132964], [5.751812, 2.709356, 9.084745], [4.532993, 6.173033, 7.132964], [1.858566, -0.349718, 9.096857], [6.800966, 5.357274, 7.109492], [5.397738, 5.133138, 9.122391], [2.960709, 2.289972, 7.084023], [1.518688, 2.113989, 9.122391], [5.199456, 1.425042, 7.084023], [3.796779, 1.169461, 9.084745]]}, "relaxed_by_dft_angstrom": {"symbols": ["Co", "Co", "Co", "Co", "Co", "Co", "Co", "Co", "Co", "Co", "Co", "Co", "Co", "Co", "Co", "Co", "Co", "Co", "Co", "Co", "Co", "Co", "Co", "Co", "Co", "Co", "Co", "Co", "Co", "Co", "Co", "Co", "Co", "Co", "Co", "Co", "Co", "Co", "Co", "Co", "Co", "Co", "Co", "Co", "Co", "Co", "Co", "Co", "Co", "Co", "Co", "Co", "Co", "Co", "Co", "Co", "Co", "Co", "Co", "Co", "Co", "Co", "Co", "Co", "Co", "Co", "Co", "Co", "Co", "Co", "Co", "Co", "Co", "Co", "Co", "Co", "Co", "Co", "Co", "Co", "Co", "Co", "Co", "Co"], "cell": [[6.178, 2.140122, 0.0], [1.2356, 6.420366, 0.0], [1.2356, -3.56687, 24.167073]], "positions": [[3.113488, 3.237392, 21.178122], [8.104955, 4.732617, 19.207993], [3.109112, -1.064983, 21.14821], [1.845696, -1.74068, 19.164713], [4.302576, 1.083643, 21.178122], [3.06961, 0.334617, 19.164713], [5.573234, 3.190298, 21.178122], [4.329766, 2.503778, 19.206269], [5.565366, -1.063092, 21.175832], [5.608003, 4.540315, 19.207993], [6.791856, 1.065032, 21.14821], [5.454341, 0.378523, 19.207993], [8.030731, 3.231041, 21.14821], [6.838393, 2.497031, 19.164713], [0.619379, 0.366729, 1.002921], [8.040153, 4.640826, 23.198422], [1.853692, 2.502887, 0.995248], [1.855358, -1.77269, 23.206095], [3.093298, 4.639257, 1.002921], [3.0925, 0.358989, 23.206095], [4.334221, 6.785591, 1.002921], [4.329766, 2.503778, 23.218346], [4.329766, 2.503778, 0.982997], [4.325311, -1.778036, 23.198422], [5.567032, 4.648567, 0.995248], [5.566234, 0.368299, 23.198422], [6.804175, 6.780246, 0.995248], [6.805841, 2.504668, 23.206095], [0.554578, 0.274939, 4.99335], [5.546044, 1.770163, 3.023222], [1.821139, 2.510525, 5.03663], [0.628802, 1.776515, 3.053133], [3.205192, 4.629032, 4.99335], [1.867677, 3.942524, 3.053133], [3.051529, 0.467241, 4.99335], [3.094166, 6.070648, 3.025511], [4.329766, 2.503778, 4.995074], [3.086298, 1.817257, 3.023222], [5.589923, 4.672939, 5.03663], [4.356956, 3.923913, 3.023222], [6.813837, 6.748235, 5.03663], [5.55042, 6.072539, 3.053133], [1.356725, -1.678507, 15.106758], [6.203522, 0.234343, 17.076887], [4.869883, 3.839346, 15.13667], [3.459219, 3.588715, 17.120167], [7.136722, 2.889405, 15.106758], [5.704623, 2.715225, 17.120167], [3.260251, -0.119931, 15.106758], [1.858566, -0.349718, 17.078611], [6.800966, 5.357274, 15.109048], [4.122676, -1.15915, 17.076887], [2.903072, 2.303748, 15.13667], [7.6055, 4.155896, 17.076887], [5.216344, 1.368239, 15.13667], [3.825457, 1.207394, 17.120167], [2.563706, 4.741177, 11.114885], [6.095826, 0.266379, 13.086458], [4.854928, 3.8263, 11.122559], [3.44701, 3.619842, 13.078785], [7.15044, 2.914531, 11.114885], [5.737685, 2.710235, 13.078785], [3.275152, -0.144374, 11.114885], [1.858566, -0.349718, 13.066533], [6.800966, 5.357274, 11.13481], [5.384381, 5.15193, 13.086458], [2.921848, 2.29732, 11.122559], [1.509092, 2.093025, 13.086458], [5.212523, 1.387713, 11.122559], [3.804604, 1.181256, 13.078785], [2.45601, 4.773212, 7.124457], [7.302807, 6.686062, 9.094585], [4.834076, 3.800162, 7.081176], [3.443188, 3.639317, 9.064674], [1.054032, 0.851659, 7.124457], [5.756461, 2.703808, 9.064674], [4.536856, 6.166706, 7.124457], [1.858566, -0.349718, 9.092295], [6.800966, 5.357274, 7.122733], [5.399281, 5.127486, 9.094585], [2.95491, 2.292331, 7.081176], [1.52281, 2.118151, 9.094585], [5.200313, 1.418841, 7.081176], [3.78965, 1.168209, 9.064674]]}}, {"cell": "Σ7(0001) twist boundary with one Si", "site": "in place of one Co, 0.4 Å from site 1, with like sites only 2.26 Å apart, 10 neighbours at 2.27–2.54 Å and the next at 3.28", "energy_from_the_grain_eV": 0.049, "dft_version": "0.2.0", "k_mesh": [5, 5, 2], "energy_eV": -426554.38632845326, "stress_GPa": [[-1.1206, 0.0127, 0.5129], [0.0127, -1.1293, 0.6093], [0.5129, 0.6093, -3.3394]], "total_site_moment_bohr_magnetons": 157.01, "start_made_by": "relaxation in the learned potential PET-OMat", "start_angstrom": {"symbols": ["Co", "Co", "Co", "Co", "Co", "Co", "Co", "Co", "Co", "Co", "Co", "Co", "Co", "Co", "Co", "Co", "Co", "Co", "Co", "Co", "Co", "Co", "Co", "Co", "Co", "Co", "Co", "Co", "Si", "Co", "Co", "Co", "Co", "Co", "Co", "Co", "Co", "Co", "Co", "Co", "Co", "Co", "Co", "Co", "Co", "Co", "Co", "Co", "Co", "Co", "Co", "Co", "Co", "Co", "Co", "Co", "Co", "Co", "Co", "Co", "Co", "Co", "Co", "Co", "Co", "Co", "Co", "Co", "Co", "Co", "Co", "Co", "Co", "Co", "Co", "Co", "Co", "Co", "Co", "Co", "Co", "Co", "Co", "Co"], "cell": [[6.178, 2.140122, 0.0], [1.2356, 6.420366, 0.0], [1.2356, -3.56687, 24.167073]], "positions": [[3.163354, 3.296162, 21.183222], [8.147826, 4.782498, 19.199558], [3.164991, -1.009523, 21.157181], [1.907147, -1.703215, 19.160999], [4.353395, 1.142328, 21.185451], [3.107754, 0.371868, 19.180793], [5.623286, 3.250731, 21.179936], [4.367237, 2.554641, 19.212014], [5.622712, -0.996834, 21.181671], [5.683473, 4.605717, 19.217007], [6.854279, 1.127557, 21.153534], [5.519017, 0.465506, 19.223798], [8.083909, 3.293857, 21.155654], [6.883282, 2.557491, 19.174005], [0.679379, 0.434428, 1.007925], [8.095815, 4.704557, 23.205909], [1.917242, 2.574604, 0.999102], [1.911664, -1.708862, 23.213404], [3.156657, 4.706143, 1.005015], [3.148127, 0.423776, 23.210673], [4.400732, 6.857345, 1.009268], [4.386876, 2.569227, 23.223391], [4.38593, 2.573205, 0.991055], [4.383133, -1.713923, 23.202362], [5.620506, 4.719578, 1.000839], [5.623867, 0.432303, 23.201824], [6.863752, 6.843702, 1.001795], [6.861719, 2.569083, 23.210035], [0.63392, 0.376974, 4.856869], [5.593079, 1.834055, 3.005053], [1.892396, 2.596948, 5.056557], [0.69171, 1.875303, 3.017949], [3.253328, 4.720424, 5.025498], [1.938052, 4.015883, 3.059551], [3.147299, 0.522209, 5.034637], [3.176463, 6.139292, 2.995724], [4.383147, 2.570837, 5.021671], [3.144888, 1.886107, 3.040431], [5.63793, 4.725736, 5.070067], [4.412943, 3.992036, 3.043387], [6.876141, 6.8167, 5.042442], [5.613765, 6.139194, 3.073679], [1.307104, -1.733092, 15.116015], [6.151217, 0.152285, 17.0787], [4.81969, 3.771942, 15.143144], [3.407086, 3.537668, 17.123311], [7.088749, 2.834972, 15.116548], [5.677304, 2.651441, 17.137038], [3.212508, -0.174568, 15.111203], [1.815454, -0.39267, 17.085482], [6.746255, 5.294219, 15.115057], [4.047002, -1.234168, 17.072], [2.851129, 2.245778, 15.142028], [7.563044, 4.107837, 17.100214], [5.172433, 1.308314, 15.14032], [3.795674, 1.166143, 17.116393], [2.510691, 4.678981, 11.123073], [6.042704, 0.202255, 13.092871], [4.801314, 3.758999, 11.132363], [3.393219, 3.558495, 13.085636], [7.095666, 2.849583, 11.120474], [5.686822, 2.648682, 13.085764], [3.216766, -0.211946, 11.124351], [1.803928, -0.41032, 13.074837], [6.748487, 5.289923, 11.139461], [5.330652, 5.089982, 13.093514], [2.860877, 2.23218, 11.127991], [1.455543, 2.03061, 13.093042], [5.157784, 1.324643, 11.132294], [3.751898, 1.121267, 13.084683], [2.412572, 4.654473, 7.145011], [7.24732, 6.620266, 9.111832], [4.776356, 3.764146, 7.106639], [3.388721, 3.56714, 9.084014], [0.969163, 0.760612, 7.058511], [5.701852, 2.638596, 9.06185], [4.461183, 6.098042, 7.146345], [1.789029, -0.412965, 9.084683], [6.752207, 5.307067, 7.142738], [5.34262, 5.064447, 9.109239], [2.912406, 2.211648, 7.113988], [1.459915, 2.036214, 9.074023], [5.12405, 1.343043, 7.111464], [3.73257, 1.095165, 9.089208]]}, "relaxed_by_dft_angstrom": {"symbols": ["Co", "Co", "Co", "Co", "Co", "Co", "Co", "Co", "Co", "Co", "Co", "Co", "Co", "Co", "Co", "Co", "Co", "Co", "Co", "Co", "Co", "Co", "Co", "Co", "Co", "Co", "Co", "Co", "Si", "Co", "Co", "Co", "Co", "Co", "Co", "Co", "Co", "Co", "Co", "Co", "Co", "Co", "Co", "Co", "Co", "Co", "Co", "Co", "Co", "Co", "Co", "Co", "Co", "Co", "Co", "Co", "Co", "Co", "Co", "Co", "Co", "Co", "Co", "Co", "Co", "Co", "Co", "Co", "Co", "Co", "Co", "Co", "Co", "Co", "Co", "Co", "Co", "Co", "Co", "Co", "Co", "Co", "Co", "Co"], "cell": [[6.178, 2.140122, 0.0], [1.2356, 6.420366, 0.0], [1.2356, -3.56687, 24.167073]], "positions": [[3.164757, 3.309346, 21.190899], [8.152096, 4.797138, 19.194149], [3.166652, -0.997113, 21.167466], [1.910252, -1.696247, 19.139446], [4.364181, 1.150389, 21.197824], [3.111987, 0.3749, 19.181271], [5.622188, 3.262237, 21.194898], [4.364714, 2.569816, 19.210968], [5.626314, -0.986937, 21.186953], [5.694142, 4.615789, 19.21942], [6.864183, 1.139157, 21.159185], [5.520941, 0.482397, 19.21633], [8.089759, 3.308718, 21.164608], [6.893665, 2.564215, 19.187718], [0.700391, 0.463198, 1.026559], [8.105847, 4.722048, 23.204803], [1.944088, 2.602358, 1.001883], [1.925705, -1.681916, 23.209542], [3.175788, 4.729444, 1.005989], [3.162758, 0.449229, 23.193014], [4.431981, 6.88951, 1.00892], [4.40383, 2.591164, 23.216684], [4.400196, 2.603619, 1.000846], [4.395751, -1.69343, 23.17932], [5.630254, 4.748884, 1.011077], [5.640069, 0.450323, 23.181522], [6.881469, 6.860061, 1.014464], [6.876847, 2.585853, 23.185621], [0.714329, 0.466542, 4.738316], [5.612617, 1.88003, 2.951911], [1.942524, 2.668184, 5.077338], [0.723502, 1.951278, 2.957495], [3.279701, 4.807853, 5.048375], [1.980248, 4.073476, 3.049257], [3.20332, 0.558081, 5.065855], [3.224913, 6.167019, 2.94361], [4.428538, 2.619623, 5.067451], [3.157787, 1.919092, 3.056567], [5.677726, 4.768524, 5.083601], [4.445024, 4.017363, 3.056233], [6.933419, 6.878584, 5.046502], [5.651939, 6.182693, 3.093114], [1.302983, -1.737305, 15.110288], [6.147128, 0.14012, 17.075455], [4.8151, 3.759363, 15.146083], [3.407806, 3.528757, 17.112967], [7.079648, 2.82827, 15.12406], [5.677054, 2.644022, 17.159261], [3.210498, -0.185081, 15.105638], [1.806789, -0.394963, 17.087785], [6.741785, 5.285153, 15.117152], [4.040561, -1.239621, 17.076361], [2.844196, 2.233752, 15.141231], [7.560977, 4.102714, 17.103416], [5.16981, 1.300292, 15.137708], [3.797162, 1.159342, 17.117352], [2.497384, 4.651348, 11.130558], [6.02922, 0.175701, 13.096929], [4.785096, 3.726606, 11.133457], [3.382144, 3.535601, 13.092132], [7.078247, 2.819743, 11.121107], [5.674298, 2.624793, 13.093429], [3.196676, -0.24183, 11.128819], [1.786666, -0.431127, 13.083504], [6.730749, 5.264282, 11.135337], [5.315824, 5.067344, 13.096259], [2.837467, 2.206703, 11.131026], [1.441328, 2.006215, 13.096637], [5.140147, 1.295377, 11.129596], [3.739702, 1.09856, 13.086808], [2.385725, 4.571225, 7.143391], [7.215423, 6.575668, 9.120554], [4.725999, 3.733369, 7.116271], [3.351169, 3.511216, 9.091595], [0.902185, 0.669954, 6.993546], [5.665987, 2.595709, 9.053003], [4.416385, 6.064544, 7.166459], [1.744643, -0.45791, 9.070869], [6.711767, 5.255245, 7.147114], [5.304375, 5.025504, 9.125243], [2.866307, 2.152614, 7.144428], [1.409674, 1.967507, 9.068756], [5.060053, 1.274108, 7.119865], [3.700557, 1.047604, 9.119835]]}}, {"cell": "Σ7(0001) twist boundary with one Si", "site": "in place of one Co, 0.0 Å from site 3, 12 neighbours at 2.39–2.54 Å and the next at 3.48", "energy_from_the_grain_eV": 0.067, "dft_version": "0.2.0", "k_mesh": [5, 5, 2], "energy_eV": -426554.36817536317, "stress_GPa": [[-1.3257, -0.0097, 0.0067], [-0.0097, -1.3019, -0.0156], [0.0067, -0.0156, -2.9731]], "total_site_moment_bohr_magnetons": 157.2, "start_made_by": "relaxation in the learned potential PET-OMat", "start_angstrom": {"symbols": ["Co", "Co", "Co", "Co", "Co", "Co", "Co", "Co", "Co", "Co", "Co", "Co", "Co", "Co", "Co", "Co", "Co", "Co", "Co", "Co", "Co", "Co", "Co", "Co", "Co", "Co", "Co", "Co", "Co", "Co", "Co", "Co", "Co", "Co", "Co", "Co", "Si", "Co", "Co", "Co", "Co", "Co", "Co", "Co", "Co", "Co", "Co", "Co", "Co", "Co", "Co", "Co", "Co", "Co", "Co", "Co", "Co", "Co", "Co", "Co", "Co", "Co", "Co", "Co", "Co", "Co", "Co", "Co", "Co", "Co", "Co", "Co", "Co", "Co", "Co", "Co", "Co", "Co", "Co", "Co", "Co", "Co", "Co", "Co"], "cell": [[6.178, 2.140122, 0.0], [1.2356, 6.420366, 0.0], [1.2356, -3.56687, 24.167073]], "positions": [[3.115988, 3.238264, 21.184271], [8.107465, 4.732693, 19.213726], [3.111145, -1.0641, 21.155169], [1.847665, -1.73989, 19.170893], [4.304689, 1.084559, 21.184271], [3.072058, 0.335113, 19.170893], [5.575503, 3.190857, 21.184271], [4.33206, 2.50456, 19.212044], [5.56766, -1.06231, 21.181069], [5.609577, 4.541262, 19.213726], [6.794368, 1.065989, 21.155169], [5.457138, 0.379845, 19.213726], [8.033068, 3.231546, 21.155169], [6.840856, 2.498089, 19.170893], [0.62106, 0.364435, 1.013274], [8.042797, 4.641749, 23.203171], [1.85533, 2.501643, 1.002063], [1.85708, -1.772539, 23.213749], [3.098562, 4.641046, 1.013274], [3.095625, 0.359591, 23.213749], [4.334158, 6.788441, 1.013274], [4.33206, 2.50456, 23.22598], [4.33206, 2.50456, 0.984696], [4.327552, -1.777629, 23.203171], [5.567898, 4.650929, 1.002063], [5.56823, 0.369314, 23.203171], [6.808551, 6.781474, 1.002063], [6.807874, 2.50626, 23.213749], [0.556412, 0.276107, 5.000841], [5.547808, 1.772342, 3.018139], [1.804779, 2.510495, 5.04057], [0.63415, 1.778641, 3.055307], [3.207382, 4.629223, 5.000841], [1.867279, 3.945279, 3.055307], [3.054387, 0.468228, 5.000841], [3.09646, 6.07143, 3.041731], [4.33206, 2.50456, 5.008918], [3.090067, 1.8178, 3.018139], [5.600841, 4.690281, 5.04057], [4.358305, 3.923537, 3.018139], [6.826161, 6.733268, 5.04057], [5.552351, 6.070003, 3.055307], [1.359093, -1.677702, 15.111784], [6.205809, 0.235079, 17.082218], [4.872242, 3.840075, 15.142086], [3.46145, 3.589459, 17.126112], [7.138999, 2.890111, 15.111784], [5.706915, 2.71608, 17.126112], [3.262487, -0.119097, 15.111784], [1.86086, -0.348936, 17.084343], [6.80326, 5.358056, 15.114455], [4.125013, -1.158351, 17.082218], [2.905379, 2.304613, 15.142086], [7.607757, 4.156707, 17.082218], [5.218559, 1.368991, 15.142086], [3.827815, 1.20814, 17.126112], [2.564493, 4.741561, 11.120349], [6.098022, 0.26671, 13.091294], [4.857692, 3.827537, 11.127834], [3.449669, 3.620803, 13.083636], [7.153142, 2.916815, 11.120349], [5.739951, 2.710611, 13.083636], [3.278543, -0.144698, 11.120349], [1.86086, -0.348936, 13.071168], [6.80326, 5.358056, 11.137983], [5.387114, 5.152854, 13.091294], [2.923512, 2.298281, 11.127834], [1.511044, 2.094116, 13.091294], [5.214975, 1.38786, 11.127834], [3.806561, 1.182265, 13.083636], [2.460659, 4.781927, 7.134808], [7.301709, 6.689242, 9.09078], [4.846947, 3.803609, 7.093626], [3.446046, 3.641451, 9.071928], [1.062018, 0.846434, 7.134808], [5.759644, 2.703424, 9.071928], [4.531102, 6.165562, 7.134808], [1.86086, -0.348936, 9.103544], [6.80326, 5.358056, 7.129484], [5.401193, 5.124131, 9.09078], [2.949606, 2.300941, 7.093626], [1.528877, 2.120671, 9.09078], [5.199627, 1.409129, 7.093626], [3.79049, 1.168803, 9.071928]]}, "relaxed_by_dft_angstrom": {"symbols": ["Co", "Co", "Co", "Co", "Co", "Co", "Co", "Co", "Co", "Co", "Co", "Co", "Co", "Co", "Co", "Co", "Co", "Co", "Co", "Co", "Co", "Co", "Co", "Co", "Co", "Co", "Co", "Co", "Co", "Co", "Co", "Co", "Co", "Co", "Co", "Co", "Si", "Co", "Co", "Co", "Co", "Co", "Co", "Co", "Co", "Co", "Co", "Co", "Co", "Co", "Co", "Co", "Co", "Co", "Co", "Co", "Co", "Co", "Co", "Co", "Co", "Co", "Co", "Co", "Co", "Co", "Co", "Co", "Co", "Co", "Co", "Co", "Co", "Co", "Co", "Co", "Co", "Co", "Co", "Co", "Co", "Co", "Co", "Co"], "cell": [[6.178, 2.140122, 0.0], [1.2356, 6.420366, 0.0], [1.2356, -3.56687, 24.167073]], "positions": [[3.115871, 3.237122, 21.195338], [8.107736, 4.736324, 19.213081], [3.110692, -1.062875, 21.163888], [1.846612, -1.738387, 19.171052], [4.305737, 1.085028, 21.195338], [3.071284, 0.33345, 19.171052], [5.574572, 3.191529, 21.195338], [4.33206, 2.50456, 19.211085], [5.56766, -1.06231, 21.195678], [5.612586, 4.539213, 19.213081], [6.795655, 1.065769, 21.163888], [5.453858, 0.378265, 19.213081], [8.032233, 3.230541, 21.163888], [6.842685, 2.49825, 19.171052], [0.620221, 0.363629, 1.031087], [8.044499, 4.640524, 23.192264], [1.852399, 2.500505, 1.015072], [1.857628, -1.772307, 23.203948], [3.099679, 4.640722, 1.031087], [3.095151, 0.35995, 23.203948], [4.333879, 6.789571, 1.031087], [4.33206, 2.50456, 23.222423], [4.33206, 2.50456, 0.983989], [4.32564, -1.77849, 23.192264], [5.568379, 4.654036, 1.015072], [5.568441, 0.3714, 23.192264], [6.811002, 6.779504, 1.015072], [6.8078, 2.50567, 23.203948], [0.540403, 0.258763, 5.009787], [5.549545, 1.776775, 2.99089], [1.791611, 2.504339, 5.045601], [0.634963, 1.779912, 3.041589], [3.230405, 4.624031, 5.009787], [1.865772, 3.945347, 3.041589], [3.047371, 0.490763, 5.009787], [3.09646, 6.07143, 3.030578], [4.33206, 2.50456, 5.022708], [3.093037, 1.814079, 2.99089], [5.602093, 4.704763, 5.045601], [4.353597, 3.922825, 2.99089], [6.838075, 6.724943, 5.045601], [5.553045, 6.068664, 3.041589], [1.358445, -1.677818, 15.111058], [6.205987, 0.234646, 17.083807], [4.871001, 3.839621, 15.141779], [3.461675, 3.58986, 17.129283], [7.139222, 2.890731, 15.111058], [5.70715, 2.715685, 17.129283], [3.262913, -0.1196, 15.111058], [1.86086, -0.348936, 17.087937], [6.80326, 5.358056, 15.115901], [4.125299, -1.157981, 17.083807], [2.906392, 2.303766, 15.141779], [7.607294, 4.15677, 17.083807], [5.218787, 1.370292, 15.141779], [3.827355, 1.208134, 17.129283], [2.564515, 4.741742, 11.11907], [6.097943, 0.266697, 13.093365], [4.85818, 3.826054, 11.125291], [3.449877, 3.621208, 13.085321], [7.153289, 2.916707, 11.11907], [5.740197, 2.710229, 13.085321], [3.278376, -0.14477, 11.11907], [1.86086, -0.348936, 13.072628], [6.80326, 5.358056, 11.136841], [5.387164, 5.15279, 13.093365], [2.924552, 2.299446, 11.125291], [1.511073, 2.094192, 13.093365], [5.213447, 1.388179, 11.125291], [3.806106, 1.182243, 13.085321], [2.464629, 4.78273, 7.134475], [7.301122, 6.690264, 9.093151], [4.854072, 3.807522, 7.083097], [3.448019, 3.639778, 9.068126], [1.060728, 0.842595, 7.134475], [5.757209, 2.702552, 9.068126], [4.528422, 6.168598, 7.134475], [1.86086, -0.348936, 9.099139], [6.80326, 5.358056, 7.135125], [5.400603, 5.123113, 9.093151], [2.942655, 2.305154, 7.083097], [1.530055, 2.120668, 9.093151], [5.199452, 1.401002, 7.083097], [3.790952, 1.171349, 9.068126]]}}, {"cell": "Σ7(0001) twist boundary with one Si", "site": "in place of one Co, 0.0 Å from site 2, with like sites only 2.35 Å apart, 12 neighbours at 2.32–2.76 Å and the next at 3.18", "energy_from_the_grain_eV": 0.136, "dft_version": "0.2.0", "k_mesh": [5, 5, 2], "energy_eV": -426554.29850908596, "stress_GPa": [[-1.2366, 0.0796, -0.0971], [0.0796, -1.3408, 0.0838], [-0.0971, 0.0838, -2.9425]], "total_site_moment_bohr_magnetons": 157.19, "start_made_by": "relaxation in the learned potential PET-OMat", "start_angstrom": {"symbols": ["Co", "Co", "Co", "Co", "Co", "Co", "Co", "Co", "Co", "Co", "Co", "Co", "Co", "Co", "Co", "Co", "Co", "Co", "Co", "Co", "Co", "Co", "Co", "Co", "Co", "Co", "Co", "Co", "Co", "Co", "Co", "Co", "Co", "Co", "Co", "Co", "Co", "Co", "Si", "Co", "Co", "Co", "Co", "Co", "Co", "Co", "Co", "Co", "Co", "Co", "Co", "Co", "Co", "Co", "Co", "Co", "Co", "Co", "Co", "Co", "Co", "Co", "Co", "Co", "Co", "Co", "Co", "Co", "Co", "Co", "Co", "Co", "Co", "Co", "Co", "Co", "Co", "Co", "Co", "Co", "Co", "Co", "Co", "Co"], "cell": [[6.178, 2.140122, 0.0], [1.2356, 6.420366, 0.0], [1.2356, -3.56687, 24.167073]], "positions": [[3.100681, 3.220517, 21.185361], [8.095072, 4.717436, 19.218173], [3.095563, -1.080673, 21.154941], [1.832797, -1.751576, 19.174185], [4.29004, 1.067104, 21.184831], [3.062419, 0.324424, 19.169699], [5.560819, 3.174191, 21.184613], [4.3215, 2.490597, 19.212647], [5.550984, -1.081484, 21.182475], [5.590834, 4.525536, 19.21133], [6.77688, 1.04803, 21.155779], [5.442066, 0.358007, 19.212482], [8.017933, 3.213389, 21.155442], [6.82877, 2.482005, 19.170541], [0.601173, 0.342315, 1.01073], [8.02317, 4.620112, 23.205666], [1.833541, 2.477709, 1.005864], [1.838499, -1.793344, 23.212374], [3.07209, 4.614055, 1.010712], [3.074794, 0.338313, 23.214384], [4.313127, 6.761007, 1.013166], [4.313208, 2.482463, 23.225451], [4.308987, 2.478451, 0.991342], [4.307521, -1.798992, 23.206254], [5.547895, 4.625348, 1.0002], [5.549131, 0.346726, 23.205142], [6.782531, 6.75708, 1.006244], [6.788357, 2.484633, 23.212661], [0.52777, 0.230431, 5.030072], [5.524861, 1.740499, 3.029285], [1.796699, 2.475315, 5.046697], [0.604361, 1.743233, 3.045187], [3.188121, 4.594732, 4.996536], [1.847152, 3.914584, 3.060226], [3.000279, 0.451288, 5.012378], [3.064053, 6.044694, 3.036193], [4.297632, 2.459867, 4.997638], [3.063942, 1.788447, 3.032566], [5.570606, 4.648235, 5.011822], [4.330622, 3.893938, 3.010108], [6.793585, 6.726529, 5.042273], [5.526645, 6.04885, 3.050487], [1.374387, -1.66188, 15.112268], [6.216958, 0.253307, 17.085549], [4.888014, 3.858304, 15.141853], [3.474279, 3.601246, 17.127463], [7.154779, 2.905899, 15.111003], [5.71442, 2.729881, 17.123318], [3.277745, -0.102955, 15.112381], [1.871297, -0.33926, 17.084435], [6.820156, 5.376051, 15.114159], [4.142336, -1.143755, 17.083983], [2.921872, 2.32124, 15.142044], [7.618881, 4.167741, 17.078164], [5.233083, 1.385848, 15.143178], [3.835727, 1.216352, 17.128485], [2.589588, 4.765594, 11.11758], [6.116986, 0.289054, 13.09073], [4.879545, 3.851182, 11.128748], [3.467857, 3.642095, 13.083966], [7.174637, 2.94079, 11.11926], [5.758179, 2.732055, 13.083943], [3.301742, -0.117697, 11.120806], [1.879838, -0.328214, 13.070469], [6.825781, 5.383661, 11.139971], [5.405929, 5.173755, 13.091799], [2.947236, 2.324675, 11.126672], [1.530308, 2.114818, 13.091397], [5.23976, 1.41377, 11.125275], [3.82596, 1.203288, 13.08317], [2.490147, 4.814771, 7.133146], [7.331328, 6.710453, 9.093373], [4.873082, 3.836338, 7.057501], [3.477295, 3.671301, 9.057457], [1.09722, 0.874386, 7.135138], [5.783585, 2.736865, 9.063922], [4.578915, 6.221544, 7.155522], [1.887242, -0.31791, 9.102252], [6.823, 5.38228, 7.134866], [5.425739, 5.151988, 9.102445], [2.978229, 2.33921, 7.083713], [1.551468, 2.149224, 9.101255], [5.233589, 1.44805, 7.091264], [3.81822, 1.203639, 9.070196]]}, "relaxed_by_dft_angstrom": {"symbols": ["Co", "Co", "Co", "Co", "Co", "Co", "Co", "Co", "Co", "Co", "Co", "Co", "Co", "Co", "Co", "Co", "Co", "Co", "Co", "Co", "Co", "Co", "Co", "Co", "Co", "Co", "Co", "Co", "Co", "Co", "Co", "Co", "Co", "Co", "Co", "Co", "Co", "Co", "Si", "Co", "Co", "Co", "Co", "Co", "Co", "Co", "Co", "Co", "Co", "Co", "Co", "Co", "Co", "Co", "Co", "Co", "Co", "Co", "Co", "Co", "Co", "Co", "Co", "Co", "Co", "Co", "Co", "Co", "Co", "Co", "Co", "Co", "Co", "Co", "Co", "Co", "Co", "Co", "Co", "Co", "Co", "Co", "Co", "Co"], "cell": [[6.178, 2.140122, 0.0], [1.2356, 6.420366, 0.0], [1.2356, -3.56687, 24.167073]], "positions": [[3.097674, 3.217222, 21.196393], [8.092072, 4.719032, 19.218627], [3.094244, -1.079833, 21.162616], [1.826613, -1.750534, 19.181196], [4.289373, 1.068116, 21.192443], [3.058447, 0.321783, 19.168483], [5.55925, 3.175983, 21.192857], [4.320922, 2.487265, 19.212563], [5.548878, -1.083605, 21.192513], [5.586067, 4.521678, 19.207311], [6.775047, 1.048169, 21.170068], [5.436794, 0.352147, 19.215144], [8.016412, 3.211032, 21.162567], [6.82639, 2.480799, 19.165104], [0.602628, 0.352448, 1.021424], [8.022668, 4.624872, 23.197794], [1.828565, 2.485134, 1.024606], [1.84034, -1.788448, 23.201368], [3.070527, 4.619537, 1.021563], [3.073318, 0.342617, 23.207381], [4.318561, 6.768966, 1.028168], [4.313079, 2.487227, 23.216809], [4.307945, 2.488899, 1.004706], [4.305347, -1.794511, 23.206733], [5.550588, 4.632269, 0.992156], [5.546781, 0.350393, 23.1953], [6.77969, 6.766178, 1.020622], [6.788166, 2.490895, 23.204742], [0.541591, 0.245296, 5.037502], [5.527042, 1.760832, 3.015653], [1.810109, 2.508795, 5.047206], [0.598356, 1.77191, 3.034428], [3.212995, 4.631277, 4.995586], [1.851942, 3.939035, 3.049309], [3.005826, 0.490389, 5.008796], [3.062679, 6.075034, 3.021759], [4.308172, 2.482767, 4.994264], [3.06476, 1.809916, 3.016198], [5.589939, 4.674792, 5.028473], [4.328282, 3.923412, 2.987353], [6.805857, 6.745524, 5.048932], [5.528562, 6.065953, 3.025], [1.375119, -1.664566, 15.113689], [6.220202, 0.258663, 17.091185], [4.888133, 3.858819, 15.138911], [3.477311, 3.605887, 17.136403], [7.156738, 2.906072, 15.106599], [5.716198, 2.734365, 17.119583], [3.27773, -0.103971, 15.112125], [1.875776, -0.337513, 17.088554], [6.822051, 5.375872, 15.114117], [4.14912, -1.138701, 17.082828], [2.925033, 2.320598, 15.141802], [7.622382, 4.171187, 17.078012], [5.233735, 1.385473, 15.143582], [3.837663, 1.220204, 17.132845], [2.586743, 4.754635, 11.113357], [6.117685, 0.285087, 13.09165], [4.878211, 3.8421, 11.131641], [3.46789, 3.636705, 13.087506], [7.173949, 2.928282, 11.115876], [5.759413, 2.726297, 13.086662], [3.299293, -0.127196, 11.122191], [1.88, -0.334618, 13.074231], [6.822158, 5.37137, 11.140374], [5.405761, 5.169031, 13.097381], [2.946411, 2.314828, 11.123055], [1.531491, 2.109706, 13.09367], [5.235448, 1.4025, 11.120196], [3.825694, 1.198641, 13.086511], [2.482432, 4.781908, 7.12986], [7.327872, 6.690434, 9.104856], [4.865445, 3.806915, 7.05474], [3.476292, 3.650935, 9.060228], [1.092853, 0.854141, 7.145266], [5.773916, 2.719605, 9.067731], [4.567009, 6.167573, 7.118056], [1.884517, -0.335378, 9.096742], [6.815452, 5.357748, 7.132062], [5.420133, 5.133199, 9.099933], [2.977912, 2.306746, 7.077682], [1.551577, 2.13482, 9.105022], [5.227107, 1.426743, 7.102716], [3.810697, 1.177192, 9.067131]]}}], "run_times": ["r²SCAN lattice constants in the DFT code (2 atoms): 114 s on 16 vCPUs (AMD EPYC).", "r²SCAN equation of state in the DFT code (2 atoms): 35 s on 16 vCPUs (AMD EPYC).", "vibrations with the learned potential PET-OMat (96 atoms): 72 s on 16 vCPUs (AMD EPYC).", "search for sites, and vibrations, with the learned potential PET-OMat, 4 runs (80 to 96 atoms): 100 to 198 s each on 16 vCPUs (AMD EPYC, Intel Xeon).", "r²SCAN relaxation, 12 runs (80 to 96 atoms): 153 to 3,365 s each on 60 vCPUs (AMD EPYC, Intel Xeon).", "search for the boundary's structure with the learned potential PET-OMat, 3 runs (80 to 96 atoms): 78 to 117 s each on 16 vCPUs (Intel Xeon).", "r²SCAN relaxation (84 atoms): 2,105 s on 16 vCPUs (Intel Xeon)."]}